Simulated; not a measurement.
{"material": "Ge in Ir at 600 K", "family": "solutes at the grain boundaries of liners, plugs and other chip metals", "design": {"metal": "Ir", "solute": "Ge", "kelvin": 600}, "subject": "A solute's segregation to high-angle grain boundaries of a metal", "method": "The DFT code: r²SCAN with PAW at 420 eV and Gaussian smearing of 0.2 eV, extrapolated to none, with spin where the host is Co, and a starting spin on solutes that may keep one. One solute lies in a crystal of 96 to 128 atoms, or at one of three high-angle boundaries in a periodic bicrystal of 80 to 112. The learned potential PET-OMat (or PET-MAD, for Ti, and for O and F in Co, Mo and W) picks up to four sites at each, and DFT relaxes them. The boundaries' widths, the harmonic vibrations and the thermal expansion come from such a potential. White and Coghlan's isotherm combines the sites. Each energy is corrected, from DFT's stress, for the strain that the cell would release if the grain could swell or the boundary widen. The boundary's stiffness is the potential's.", "check_against_measurements": {"summary": "No usable free energy of one solute was found measured in any of these metals, so the checks are on others. On fourteen pairs in Cu, Ni, Al, Pt and Nb, the change between two solutes was 0.28 eV off, against 0.46 for predicting no change, and on ten in Fe it was 0.55 against 0.35, mostly since P and S were 1.1 and 0.7 eV too strong, with nearly every large change in the right direction. The measured values were about 0.6 of ours, so the error grows with the strength. Four pairs in hcp metals were checked, which is too few for a verdict. Ca and Y in Mg (−0.37 and −0.25 eV) were near the −0.32 and −0.27 that we derived from single boundaries' profiles (Mouhib 2024, whose own value from the peak is about −0.16, and Robson 2016). Co and Cr in Zr were too strong by 1.2 and 0.5 eV, against tracer diffusion's −0.07 and 0 (Corvalán Moya 2007), and the cause is unchecked. In an as-grown Ru film, which needn't be at equilibrium, one impurity that segregates in our calculation wasn't enriched at the boundaries (Wang and co-workers). Nothing checks the deepest site or the added volume, and the clean boundaries' energies, which the reports print, failed a check against hot metals, by threefold in W and Mo.", "properties": {"free energy of segregation to the boundaries": {"bar": "unchecked", "least_change_taken_as_resolved": "0.7 eV"}}, "failed": {"a clean boundary's energy": "an error in a change of 0.60 in the logarithm, against a bar of 0.30 and 0.50 for predicting no change"}}, "limits": "Three ordered boundaries stand for a polycrystal's. The sites fill independently, so solutes neither attract nor repel one another, beyond their own images 5 to 10 Å away. Whether the solute would dissolve or precipitate isn't tested. A site is set aside if the boundary rebuilds around it and stays so without the solute. In the small cell one grain can slide about 1 Å towards a solute. Such sites are kept, and their number is rough. A solute with no preference comes out near −0.05 eV, since the sites that are counted can make several monolayers. The boundaries in Ti, hcp Co and Au include twins or other boundaries of low energy, since some that are more general rebuild in the potential. r²SCAN in the DFT code gives hcp Co a fault of −75 mJ/m², against a measured 27 (Korner 1983), and magnetises Pd, which is held nonmagnetic here. The causes are unchecked. A solute with spin starts from one state in each cell, and no lower one is sought. In test cells of non-magnetic metals, of which only Cu's had a grain boundary, other starts lowered none by more than 0.13 eV, except Co in Au (0.7 eV). At the twist boundaries of Ti and hcp Co, the k-mesh lacks some of the cell's symmetry along its long axis, which the DFT code may warn of. The effect wasn't measured.", "values": [{"property": "volume that one dissolved atom adds", "value": 0.258, "unit": "Å³"}, {"property": "free energy of segregation to the boundaries", "value": -0.918, "unit": "eV"}, {"property": "segregation energy at the deepest site that was calculated", "value": -1.344, "unit": "eV"}], "free_energy_of_segregation_eV_by_kelvin": {"400": -0.994, "500": -0.95, "600": -0.918, "700": -0.89, "800": -0.864, "900": -0.838}, "report": "Ir is fcc here, with a = 3.844 Å and a bulk modulus of 377 GPa.\nIn the grain, Ge (in place of one Ir, 12 neighbours at 2.72 Å and the next at 3.84) changes the volume by +0.26 Å³, or +2% of one Ir atom's. The learned potential PET-OMat relaxed that cell, and r²SCAN relaxed it further.\nThe energy to move one Ge from the grain to each site, without vibrations, so that a negative one attracts it. The learned potential PET-OMat picked and first relaxed these sites, and r²SCAN in the DFT code relaxed them further wherever its forces asked for that. A site's number names a place in that clean boundary, and is the same for every solute in this metal. Its count can take in other sites that are nearly alike.\n  Σ5(210) tilt, clean 1.67 J/m² at 0 K:\n    -1.34 eV, counted as 6.1 sites/nm² (in place of one Ir, 0.2 Å from site 2, 10 neighbours at 2.37–3.04 Å and the next at 3.66)\n    -1.25 eV, counted as 6.1 sites/nm² (in place of one Ir, 0.2 Å from site 1, 10 neighbours at 2.38–3.08 Å and the next at 3.63)\n  Σ9(221) tilt, clean 1.33 J/m² at 0 K:\n    -0.72 eV, counted as 9.0 sites/nm² (in place of one Ir, 0.1 Å from site 2, with like sites only 2.72 Å apart, 10 neighbours at 2.47–2.89 Å and the next at 3.31)\n    -0.38 eV, counted as 9.0 sites/nm² (in place of one Ir, 0.0 Å from site 1, with like sites only 2.72 Å apart, 10 neighbours at 2.49–2.76 Å and the next at 3.71)\n    -0.27 eV, counted as 9.0 sites/nm² (in place of one Ir, 0.2 Å from site 4, with like sites only 2.72 Å apart, 11 neighbours at 2.62–2.89 Å and the next at 3.67)\n  Σ5(100) twist, clean 1.35 J/m² at 0 K:\n    -0.86 eV, counted as 21.7 sites/nm² (in place of one Ir, 0.1 Å from site 1, with like sites only 2.50 Å apart, 10 neighbours at 2.43–2.83 Å and the next at 3.52)\n    -0.34 eV, counted as 5.4 sites/nm² (in place of one Ir, 0.1 Å from site 2, 12 neighbours at 2.72–2.97 Å and the next at 3.80)\nTo the three boundaries together, at 600 K and a quarter of a monolayer, the free energy of segregation is -0.92 eV. It would be -1.06 without the vibrations and thermal expansion, which are the learned potential's, on the structures that it relaxed.", "cells": [{"cell": "clean grain", "k_mesh": [6, 6, 6], "energy_eV": -1290461.7079003535, "stress_GPa": [[-0.1337, -0.0, -0.0], [-0.0, -0.1337, 0.0], [-0.0, 0.0, -0.1337]], "total_site_moment_bohr_magnetons": 0.0, "start_made_by": "the ideal lattice", "start_angstrom": {"symbols": ["Ir", "Ir", "Ir", "Ir", "Ir", "Ir", "Ir", "Ir", "Ir", "Ir", "Ir", "Ir", "Ir", "Ir", "Ir", "Ir", "Ir", "Ir", "Ir", "Ir", "Ir", "Ir", "Ir", "Ir", "Ir", "Ir", "Ir", "Ir", "Ir", "Ir", "Ir", "Ir", "Ir", "Ir", "Ir", "Ir", "Ir", "Ir", "Ir", "Ir", "Ir", "Ir", "Ir", "Ir", "Ir", "Ir", "Ir", "Ir", "Ir", "Ir", "Ir", "Ir", "Ir", "Ir", "Ir", "Ir", "Ir", "Ir", "Ir", "Ir", "Ir", "Ir", "Ir", "Ir", "Ir", "Ir", "Ir", "Ir", "Ir", "Ir", "Ir", "Ir", "Ir", "Ir", "Ir", "Ir", "Ir", "Ir", "Ir", "Ir", "Ir", "Ir", "Ir", "Ir", "Ir", "Ir", "Ir", "Ir", "Ir", "Ir", "Ir", "Ir", "Ir", "Ir", "Ir", "Ir", "Ir", "Ir", "Ir", "Ir", "Ir", "Ir", "Ir", "Ir", "Ir", "Ir", "Ir", "Ir"], "cell": [[11.5329, 0.0, 0.0], [0.0, 11.5329, 0.0], [0.0, 0.0, 11.5329]], "positions": [[0.0, 0.0, 0.0], [0.0, 1.92215, 1.92215], [1.92215, 0.0, 1.92215], [1.92215, 1.92215, 0.0], [0.0, 0.0, 3.8443], [0.0, 1.92215, 5.76645], [1.92215, 0.0, 5.76645], [1.92215, 1.92215, 3.8443], [0.0, 0.0, 7.6886], [0.0, 1.92215, 9.61075], [1.92215, 0.0, 9.61075], [1.92215, 1.92215, 7.6886], [0.0, 3.8443, 0.0], [0.0, 5.76645, 1.92215], [1.92215, 3.8443, 1.92215], [1.92215, 5.76645, 0.0], [0.0, 3.8443, 3.8443], [0.0, 5.76645, 5.76645], [1.92215, 3.8443, 5.76645], [1.92215, 5.76645, 3.8443], [0.0, 3.8443, 7.6886], [0.0, 5.76645, 9.61075], [1.92215, 3.8443, 9.61075], [1.92215, 5.76645, 7.6886], [0.0, 7.6886, 0.0], [0.0, 9.61075, 1.92215], [1.92215, 7.6886, 1.92215], [1.92215, 9.61075, 0.0], [0.0, 7.6886, 3.8443], [0.0, 9.61075, 5.76645], [1.92215, 7.6886, 5.76645], [1.92215, 9.61075, 3.8443], [0.0, 7.6886, 7.6886], [0.0, 9.61075, 9.61075], [1.92215, 7.6886, 9.61075], [1.92215, 9.61075, 7.6886], [3.8443, 0.0, 0.0], [3.8443, 1.92215, 1.92215], [5.76645, 0.0, 1.92215], [5.76645, 1.92215, 0.0], [3.8443, 0.0, 3.8443], [3.8443, 1.92215, 5.76645], [5.76645, 0.0, 5.76645], [5.76645, 1.92215, 3.8443], [3.8443, 0.0, 7.6886], [3.8443, 1.92215, 9.61075], [5.76645, 0.0, 9.61075], [5.76645, 1.92215, 7.6886], [3.8443, 3.8443, 0.0], [3.8443, 5.76645, 1.92215], [5.76645, 3.8443, 1.92215], [5.76645, 5.76645, 0.0], [3.8443, 3.8443, 3.8443], [3.8443, 5.76645, 5.76645], [5.76645, 3.8443, 5.76645], [5.76645, 5.76645, 3.8443], [3.8443, 3.8443, 7.6886], [3.8443, 5.76645, 9.61075], [5.76645, 3.8443, 9.61075], [5.76645, 5.76645, 7.6886], [3.8443, 7.6886, 0.0], [3.8443, 9.61075, 1.92215], [5.76645, 7.6886, 1.92215], [5.76645, 9.61075, 0.0], [3.8443, 7.6886, 3.8443], [3.8443, 9.61075, 5.76645], [5.76645, 7.6886, 5.76645], [5.76645, 9.61075, 3.8443], [3.8443, 7.6886, 7.6886], [3.8443, 9.61075, 9.61075], [5.76645, 7.6886, 9.61075], [5.76645, 9.61075, 7.6886], [7.6886, 0.0, 0.0], [7.6886, 1.92215, 1.92215], [9.61075, 0.0, 1.92215], [9.61075, 1.92215, 0.0], [7.6886, 0.0, 3.8443], [7.6886, 1.92215, 5.76645], [9.61075, 0.0, 5.76645], [9.61075, 1.92215, 3.8443], [7.6886, 0.0, 7.6886], [7.6886, 1.92215, 9.61075], [9.61075, 0.0, 9.61075], [9.61075, 1.92215, 7.6886], [7.6886, 3.8443, 0.0], [7.6886, 5.76645, 1.92215], [9.61075, 3.8443, 1.92215], [9.61075, 5.76645, 0.0], [7.6886, 3.8443, 3.8443], [7.6886, 5.76645, 5.76645], [9.61075, 3.8443, 5.76645], [9.61075, 5.76645, 3.8443], [7.6886, 3.8443, 7.6886], [7.6886, 5.76645, 9.61075], [9.61075, 3.8443, 9.61075], [9.61075, 5.76645, 7.6886], [7.6886, 7.6886, 0.0], [7.6886, 9.61075, 1.92215], [9.61075, 7.6886, 1.92215], [9.61075, 9.61075, 0.0], [7.6886, 7.6886, 3.8443], [7.6886, 9.61075, 5.76645], [9.61075, 7.6886, 5.76645], [9.61075, 9.61075, 3.8443], [7.6886, 7.6886, 7.6886], [7.6886, 9.61075, 9.61075], [9.61075, 7.6886, 9.61075], [9.61075, 9.61075, 7.6886]]}, "relaxed_by_dft_angstrom": {"symbols": ["Ir", "Ir", "Ir", "Ir", "Ir", "Ir", "Ir", "Ir", "Ir", "Ir", "Ir", "Ir", "Ir", "Ir", "Ir", "Ir", "Ir", "Ir", "Ir", "Ir", "Ir", "Ir", "Ir", "Ir", "Ir", "Ir", "Ir", "Ir", "Ir", "Ir", "Ir", "Ir", "Ir", "Ir", "Ir", "Ir", "Ir", "Ir", "Ir", "Ir", "Ir", "Ir", "Ir", "Ir", "Ir", "Ir", "Ir", "Ir", "Ir", "Ir", "Ir", "Ir", "Ir", "Ir", "Ir", "Ir", "Ir", "Ir", "Ir", "Ir", "Ir", "Ir", "Ir", "Ir", "Ir", "Ir", "Ir", "Ir", "Ir", "Ir", "Ir", "Ir", "Ir", "Ir", "Ir", "Ir", "Ir", "Ir", "Ir", "Ir", "Ir", "Ir", "Ir", "Ir", "Ir", "Ir", "Ir", "Ir", "Ir", "Ir", "Ir", "Ir", "Ir", "Ir", "Ir", "Ir", "Ir", "Ir", "Ir", "Ir", "Ir", "Ir", "Ir", "Ir", "Ir", "Ir", "Ir", "Ir"], "cell": [[11.5329, 0.0, 0.0], [0.0, 11.5329, 0.0], [0.0, 0.0, 11.5329]], "positions": [[-0.0, -0.0, -0.0], [-0.0, 1.92215, 1.92215], [1.92215, -0.0, 1.92215], [1.92215, 1.92215, -0.0], [-0.0, -0.0, 3.8443], [-0.0, 1.92215, 5.76645], [1.92215, -0.0, 5.76645], [1.92215, 1.92215, 3.8443], [-0.0, -0.0, 7.6886], [-0.0, 1.92215, 9.61075], [1.92215, -0.0, 9.61075], [1.92215, 1.92215, 7.6886], [-0.0, 3.8443, -0.0], [-0.0, 5.76645, 1.92215], [1.92215, 3.8443, 1.92215], [1.92215, 5.76645, -0.0], [-0.0, 3.8443, 3.8443], [-0.0, 5.76645, 5.76645], [1.92215, 3.8443, 5.76645], [1.92215, 5.76645, 3.8443], [-0.0, 3.8443, 7.6886], [-0.0, 5.76645, 9.61075], [1.92215, 3.8443, 9.61075], [1.92215, 5.76645, 7.6886], [-0.0, 7.6886, -0.0], [-0.0, 9.61075, 1.92215], [1.92215, 7.6886, 1.92215], [1.92215, 9.61075, -0.0], [-0.0, 7.6886, 3.8443], [-0.0, 9.61075, 5.76645], [1.92215, 7.6886, 5.76645], [1.92215, 9.61075, 3.8443], [-0.0, 7.6886, 7.6886], [-0.0, 9.61075, 9.61075], [1.92215, 7.6886, 9.61075], [1.92215, 9.61075, 7.6886], [3.8443, -0.0, -0.0], [3.8443, 1.92215, 1.92215], [5.76645, -0.0, 1.92215], [5.76645, 1.92215, -0.0], [3.8443, -0.0, 3.8443], [3.8443, 1.92215, 5.76645], [5.76645, -0.0, 5.76645], [5.76645, 1.92215, 3.8443], [3.8443, -0.0, 7.6886], [3.8443, 1.92215, 9.61075], [5.76645, -0.0, 9.61075], [5.76645, 1.92215, 7.6886], [3.8443, 3.8443, -0.0], [3.8443, 5.76645, 1.92215], [5.76645, 3.8443, 1.92215], [5.76645, 5.76645, -0.0], [3.8443, 3.8443, 3.8443], [3.8443, 5.76645, 5.76645], [5.76645, 3.8443, 5.76645], [5.76645, 5.76645, 3.8443], [3.8443, 3.8443, 7.6886], [3.8443, 5.76645, 9.61075], [5.76645, 3.8443, 9.61075], [5.76645, 5.76645, 7.6886], [3.8443, 7.6886, -0.0], [3.8443, 9.61075, 1.92215], [5.76645, 7.6886, 1.92215], [5.76645, 9.61075, -0.0], [3.8443, 7.6886, 3.8443], [3.8443, 9.61075, 5.76645], [5.76645, 7.6886, 5.76645], [5.76645, 9.61075, 3.8443], [3.8443, 7.6886, 7.6886], [3.8443, 9.61075, 9.61075], [5.76645, 7.6886, 9.61075], [5.76645, 9.61075, 7.6886], [7.6886, -0.0, -0.0], [7.6886, 1.92215, 1.92215], [9.61075, -0.0, 1.92215], [9.61075, 1.92215, -0.0], [7.6886, -0.0, 3.8443], [7.6886, 1.92215, 5.76645], [9.61075, -0.0, 5.76645], [9.61075, 1.92215, 3.8443], [7.6886, -0.0, 7.6886], [7.6886, 1.92215, 9.61075], [9.61075, -0.0, 9.61075], [9.61075, 1.92215, 7.6886], [7.6886, 3.8443, -0.0], [7.6886, 5.76645, 1.92215], [9.61075, 3.8443, 1.92215], [9.61075, 5.76645, -0.0], [7.6886, 3.8443, 3.8443], [7.6886, 5.76645, 5.76645], [9.61075, 3.8443, 5.76645], [9.61075, 5.76645, 3.8443], [7.6886, 3.8443, 7.6886], [7.6886, 5.76645, 9.61075], [9.61075, 3.8443, 9.61075], [9.61075, 5.76645, 7.6886], [7.6886, 7.6886, -0.0], [7.6886, 9.61075, 1.92215], [9.61075, 7.6886, 1.92215], [9.61075, 9.61075, -0.0], [7.6886, 7.6886, 3.8443], [7.6886, 9.61075, 5.76645], [9.61075, 7.6886, 5.76645], [9.61075, 9.61075, 3.8443], [7.6886, 7.6886, 7.6886], [7.6886, 9.61075, 9.61075], [9.61075, 7.6886, 9.61075], [9.61075, 9.61075, 7.6886]]}}, {"cell": "grain with one Ge", "site": "in place of one Ir, 12 neighbours at 2.72 Å and the next at 3.84", "energy_from_the_grain_eV": 0.0, "k_mesh": [6, 6, 6], "energy_eV": -1282815.4511545089, "stress_GPa": [[-0.1972, -0.0, -0.0], [-0.0, -0.1972, -0.0], [-0.0, -0.0, -0.1972]], "total_site_moment_bohr_magnetons": 0.0, "start_made_by": "relaxation in the learned potential PET-OMat", "start_angstrom": {"symbols": ["Ge", "Ir", "Ir", "Ir", "Ir", "Ir", "Ir", "Ir", "Ir", "Ir", "Ir", "Ir", "Ir", "Ir", "Ir", "Ir", "Ir", "Ir", "Ir", "Ir", "Ir", "Ir", "Ir", "Ir", "Ir", "Ir", "Ir", "Ir", "Ir", "Ir", "Ir", "Ir", "Ir", "Ir", "Ir", "Ir", "Ir", "Ir", "Ir", "Ir", "Ir", "Ir", "Ir", "Ir", "Ir", "Ir", "Ir", "Ir", "Ir", "Ir", "Ir", "Ir", "Ir", "Ir", "Ir", "Ir", "Ir", "Ir", "Ir", "Ir", "Ir", "Ir", "Ir", "Ir", "Ir", "Ir", "Ir", "Ir", "Ir", "Ir", "Ir", "Ir", "Ir", "Ir", "Ir", "Ir", "Ir", "Ir", "Ir", "Ir", "Ir", "Ir", "Ir", "Ir", "Ir", "Ir", "Ir", "Ir", "Ir", "Ir", "Ir", "Ir", "Ir", "Ir", "Ir", "Ir", "Ir", "Ir", "Ir", "Ir", "Ir", "Ir", "Ir", "Ir", "Ir", "Ir", "Ir", "Ir"], "cell": [[11.5329, 0.0, 0.0], [0.0, 11.5329, 0.0], [0.0, 0.0, 11.5329]], "positions": [[0.001142, 0.002503, 0.005775], [0.001142, 1.932915, 1.936187], [1.931554, 0.002503, 1.936187], [1.931554, 1.932915, 0.005775], [0.001142, 0.002503, 3.842667], [0.001142, 1.925053, 5.772225], [1.923692, 0.002503, 5.772225], [1.924095, 1.925456, 3.85074], [0.001142, 0.002503, 7.701784], [0.001142, 1.932915, 9.608263], [1.931554, 0.002503, 9.608263], [1.924095, 1.925456, 7.69371], [0.001142, 3.839395, 0.005775], [0.001142, 5.768953, 1.928325], [1.924095, 3.847468, 1.928728], [1.923692, 5.768953, 0.005775], [0.001142, 3.85174, 3.855012], [0.001142, 5.768953, 5.772225], [1.926599, 3.846875, 5.772225], [1.926599, 5.768953, 3.850147], [0.001142, 3.85174, 7.689438], [0.001142, 5.768953, 9.616125], [1.924095, 3.847468, 9.615722], [1.926599, 5.768953, 7.694304], [0.001142, 7.698512, 0.005775], [0.001142, 9.604991, 1.936187], [1.924095, 7.690438, 1.928728], [1.931554, 9.604991, 0.005775], [0.001142, 7.686167, 3.855012], [0.001142, 9.612853, 5.772225], [1.926599, 7.691032, 5.772225], [1.924095, 9.61245, 3.85074], [0.001142, 7.686167, 7.689438], [0.001142, 9.604991, 9.608263], [1.924095, 7.690438, 9.615722], [1.924095, 9.61245, 7.69371], [3.838033, 0.002503, 0.005775], [3.846107, 1.925456, 1.928728], [5.767592, 0.002503, 1.928325], [5.767592, 1.925053, 0.005775], [3.850379, 0.002503, 3.855012], [3.845513, 1.92796, 5.772225], [5.767592, 0.002503, 5.772225], [5.767592, 1.92796, 3.850147], [3.850379, 0.002503, 7.689438], [3.846107, 1.925456, 9.615722], [5.767592, 0.002503, 9.616125], [5.767592, 1.92796, 7.694304], [3.850379, 3.85174, 0.005775], [3.845513, 5.768953, 1.931232], [5.767592, 3.846875, 1.931232], [5.767592, 5.768953, 0.005775], [3.844891, 3.846252, 3.849524], [3.846818, 5.768953, 5.772225], [5.767592, 3.848179, 5.772225], [5.767592, 5.768953, 3.851451], [3.844891, 3.846252, 7.694926], [3.845513, 5.768953, 9.613218], [5.767592, 3.846875, 9.613218], [5.767592, 5.768953, 7.692999], [3.850379, 7.686167, 0.005775], [3.846107, 9.61245, 1.928728], [5.767592, 7.691032, 1.931232], [5.767592, 9.612853, 0.005775], [3.844891, 7.691654, 3.849524], [3.845513, 9.609946, 5.772225], [5.767592, 7.689727, 5.772225], [5.767592, 9.609946, 3.850147], [3.844891, 7.691654, 7.694926], [3.846107, 9.61245, 9.615722], [5.767592, 7.691032, 9.613218], [5.767592, 9.609946, 7.694304], [7.69715, 0.002503, 0.005775], [7.689077, 1.925456, 1.928728], [9.60363, 0.002503, 1.936187], [9.60363, 1.932915, 0.005775], [7.684805, 0.002503, 3.855012], [7.68967, 1.92796, 5.772225], [9.611492, 0.002503, 5.772225], [9.611089, 1.925456, 3.85074], [7.684805, 0.002503, 7.689438], [7.689077, 1.925456, 9.615722], [9.60363, 0.002503, 9.608263], [9.611089, 1.925456, 7.69371], [7.684805, 3.85174, 0.005775], [7.68967, 5.768953, 1.931232], [9.611089, 3.847468, 1.928728], [9.611492, 5.768953, 0.005775], [7.690293, 3.846252, 3.849524], [7.688366, 5.768953, 5.772225], [9.608585, 3.846875, 5.772225], [9.608585, 5.768953, 3.850147], [7.690293, 3.846252, 7.694926], [7.68967, 5.768953, 9.613218], [9.611089, 3.847468, 9.615722], [9.608585, 5.768953, 7.694304], [7.684805, 7.686167, 0.005775], [7.689077, 9.61245, 1.928728], [9.611089, 7.690438, 1.928728], [9.60363, 9.604991, 0.005775], [7.690293, 7.691654, 3.849524], [7.68967, 9.609946, 5.772225], [9.608585, 7.691032, 5.772225], [9.611089, 9.61245, 3.85074], [7.690293, 7.691654, 7.694926], [7.689077, 9.61245, 9.615722], [9.611089, 7.690438, 9.615722], [9.611089, 9.61245, 7.69371]]}, "relaxed_by_dft_angstrom": {"symbols": ["Ge", "Ir", "Ir", "Ir", "Ir", "Ir", "Ir", "Ir", "Ir", "Ir", "Ir", "Ir", "Ir", "Ir", "Ir", "Ir", "Ir", "Ir", "Ir", "Ir", "Ir", "Ir", "Ir", "Ir", "Ir", "Ir", "Ir", "Ir", "Ir", "Ir", "Ir", "Ir", "Ir", "Ir", "Ir", "Ir", "Ir", "Ir", "Ir", "Ir", "Ir", "Ir", "Ir", "Ir", "Ir", "Ir", "Ir", "Ir", "Ir", "Ir", "Ir", "Ir", "Ir", "Ir", "Ir", "Ir", "Ir", "Ir", "Ir", "Ir", "Ir", "Ir", "Ir", "Ir", "Ir", "Ir", "Ir", "Ir", "Ir", "Ir", "Ir", "Ir", "Ir", "Ir", "Ir", "Ir", "Ir", "Ir", "Ir", "Ir", "Ir", "Ir", "Ir", "Ir", "Ir", "Ir", "Ir", "Ir", "Ir", "Ir", "Ir", "Ir", "Ir", "Ir", "Ir", "Ir", "Ir", "Ir", "Ir", "Ir", "Ir", "Ir", "Ir", "Ir", "Ir", "Ir", "Ir", "Ir"], "cell": [[11.5329, 0.0, 0.0], [0.0, 11.5329, 0.0], [0.0, 0.0, 11.5329]], "positions": [[0.001142, 0.002503, 0.005775], [0.001142, 1.926319, 1.929591], [1.924958, 0.002503, 1.929591], [1.924958, 1.926319, 0.005775], [0.001142, 0.002503, 3.842941], [0.001142, 1.923644, 5.772225], [1.922283, 0.002503, 5.772225], [1.924775, 1.926136, 3.849499], [0.001142, 0.002503, 7.701509], [0.001142, 1.926319, 9.614859], [1.924958, 0.002503, 9.614859], [1.924775, 1.926136, 7.694951], [0.001142, 3.839669, 0.005775], [0.001142, 5.768953, 1.926916], [1.924775, 3.846227, 1.929408], [1.922283, 5.768953, 0.005775], [0.001142, 3.853653, 3.856925], [0.001142, 5.768953, 5.772225], [1.926561, 3.84663, 5.772225], [1.926561, 5.768953, 3.849902], [0.001142, 3.853653, 7.687525], [0.001142, 5.768953, 9.617534], [1.924775, 3.846227, 9.615042], [1.926561, 5.768953, 7.694548], [0.001142, 7.698237, 0.005775], [0.001142, 9.611587, 1.929591], [1.924775, 7.691679, 1.929408], [1.924958, 9.611587, 0.005775], [0.001142, 7.684253, 3.856925], [0.001142, 9.614262, 5.772225], [1.926561, 7.691276, 5.772225], [1.924775, 9.61177, 3.849499], [0.001142, 7.684253, 7.687525], [0.001142, 9.611587, 9.614859], [1.924775, 7.691679, 9.615042], [1.924775, 9.61177, 7.694951], [3.838308, 0.002503, 0.005775], [3.844866, 1.926136, 1.929408], [5.767592, 0.002503, 1.926916], [5.767592, 1.923644, 0.005775], [3.852292, 0.002503, 3.856925], [3.845269, 1.927922, 5.772225], [5.767592, 0.002503, 5.772225], [5.767592, 1.927922, 3.849902], [3.852292, 0.002503, 7.687525], [3.844866, 1.926136, 9.615042], [5.767592, 0.002503, 9.617534], [5.767592, 1.927922, 7.694548], [3.852292, 3.853653, 0.005775], [3.845269, 5.768953, 1.931194], [5.767592, 3.84663, 1.931194], [5.767592, 5.768953, 0.005775], [3.844901, 3.846262, 3.849534], [3.846749, 5.768953, 5.772225], [5.767592, 3.84811, 5.772225], [5.767592, 5.768953, 3.851382], [3.844901, 3.846262, 7.694916], [3.845269, 5.768953, 9.613256], [5.767592, 3.84663, 9.613256], [5.767592, 5.768953, 7.693068], [3.852292, 7.684253, 0.005775], [3.844866, 9.61177, 1.929408], [5.767592, 7.691276, 1.931194], [5.767592, 9.614262, 0.005775], [3.844901, 7.691644, 3.849534], [3.845269, 9.609984, 5.772225], [5.767592, 7.689796, 5.772225], [5.767592, 9.609984, 3.849902], [3.844901, 7.691644, 7.694916], [3.844866, 9.61177, 9.615042], [5.767592, 7.691276, 9.613256], [5.767592, 9.609984, 7.694548], [7.696876, 0.002503, 0.005775], [7.690318, 1.926136, 1.929408], [9.610226, 0.002503, 1.929591], [9.610226, 1.926319, 0.005775], [7.682892, 0.002503, 3.856925], [7.689915, 1.927922, 5.772225], [9.612901, 0.002503, 5.772225], [9.610409, 1.926136, 3.849499], [7.682892, 0.002503, 7.687525], [7.690318, 1.926136, 9.615042], [9.610226, 0.002503, 9.614859], [9.610409, 1.926136, 7.694951], [7.682892, 3.853653, 0.005775], [7.689915, 5.768953, 1.931194], [9.610409, 3.846227, 1.929408], [9.612901, 5.768953, 0.005775], [7.690283, 3.846262, 3.849534], [7.688435, 5.768953, 5.772225], [9.608623, 3.84663, 5.772225], [9.608623, 5.768953, 3.849902], [7.690283, 3.846262, 7.694916], [7.689915, 5.768953, 9.613256], [9.610409, 3.846227, 9.615042], [9.608623, 5.768953, 7.694548], [7.682892, 7.684253, 0.005775], [7.690318, 9.61177, 1.929408], [9.610409, 7.691679, 1.929408], [9.610226, 9.611587, 0.005775], [7.690283, 7.691644, 3.849534], [7.689915, 9.609984, 5.772225], [9.608623, 7.691276, 5.772225], [9.610409, 9.61177, 3.849499], [7.690283, 7.691644, 7.694916], [7.690318, 9.61177, 9.615042], [9.610409, 7.691679, 9.615042], [9.610409, 9.61177, 7.694951]]}}, {"cell": "clean Σ5(210) tilt boundary", "k_mesh": [4, 4, 2], "energy_eV": -1051473.5005912539, "stress_GPa": [[4.3526, 0.0093, -0.1325], [0.0093, 4.9771, -0.5506], [-0.1325, -0.5506, -0.8542]], "total_site_moment_bohr_magnetons": 0.0, "start_made_by": "relaxation in the learned potential PET-OMat", "start_angstrom": {"symbols": ["Ir", "Ir", "Ir", "Ir", "Ir", "Ir", "Ir", "Ir", "Ir", "Ir", "Ir", "Ir", "Ir", "Ir", "Ir", "Ir", "Ir", "Ir", "Ir", "Ir", "Ir", "Ir", "Ir", "Ir", "Ir", "Ir", "Ir", "Ir", "Ir", "Ir", "Ir", "Ir", "Ir", "Ir", "Ir", "Ir", "Ir", "Ir", "Ir", "Ir", "Ir", "Ir", "Ir", "Ir", "Ir", "Ir", "Ir", "Ir", "Ir", "Ir", "Ir", "Ir", "Ir", "Ir", "Ir", "Ir", "Ir", "Ir", "Ir", "Ir", "Ir", "Ir", "Ir", "Ir", "Ir", "Ir", "Ir", "Ir", "Ir", "Ir", "Ir", "Ir", "Ir", "Ir", "Ir", "Ir", "Ir", "Ir", "Ir", "Ir", "Ir", "Ir", "Ir", "Ir", "Ir", "Ir", "Ir", "Ir"], "cell": [[7.6886, 0.0, 0.0], [0.0, 8.596116, 0.0], [1.890114, -0.787977, 19.69206]], "positions": [[5.745089, 3.503248, 15.555771], [5.747424, 0.955729, 16.19717], [3.823644, 2.66085, 17.117439], [3.823365, 0.11737, 18.029207], [5.74536, 1.806899, 18.804414], [9.588914, -0.77176, 19.70333], [1.931605, 1.735617, 0.910186], [3.853599, 3.425146, 1.685393], [3.85332, 0.881667, 2.597161], [1.929541, 2.586787, 3.51743], [1.931875, 0.039269, 4.158829], [3.830864, 1.742707, 14.346239], [5.760221, 3.463011, 13.145209], [1.914911, 0.926556, 12.472252], [3.837182, 2.613787, 11.614304], [3.838353, 0.076797, 10.681749], [1.916332, 1.771258, 9.8573], [3.838612, 3.46572, 9.032851], [3.839782, 0.92873, 8.100296], [5.762053, 2.61596, 7.242348], [1.916743, 0.079505, 6.569391], [3.8461, 1.79981, 5.368361], [7.667239, 7.801306, 15.555771], [7.669574, 5.253787, 16.19717], [5.745794, 6.958908, 17.117439], [5.745515, 4.415428, 18.029207], [7.66751, 6.104957, 18.804414], [3.822464, 3.526299, 19.70333], [3.853755, 6.033675, 0.910186], [5.775749, 7.723204, 1.685393], [5.77547, 5.179725, 2.597161], [3.851691, 6.884845, 3.51743], [3.854025, 4.337327, 4.158829], [5.753014, 6.040765, 14.346239], [7.682371, 7.761069, 13.145209], [3.837061, 5.224614, 12.472252], [5.759332, 6.911845, 11.614304], [5.760503, 4.374855, 10.681749], [3.838482, 6.069316, 9.8573], [5.760762, 7.763778, 9.032851], [5.761932, 5.226788, 8.100296], [7.684203, 6.914018, 7.242348], [3.838893, 4.377563, 6.569391], [5.76825, 6.097868, 5.368361], [1.900789, 3.503248, 15.555771], [1.903124, 0.955729, 16.19717], [7.667944, 2.66085, 17.117439], [7.667665, 0.11737, 18.029207], [1.90106, 1.806899, 18.804414], [5.744614, -0.77176, 19.70333], [5.775905, 1.735617, 0.910186], [7.697899, 3.425146, 1.685393], [7.69762, 0.881667, 2.597161], [5.773841, 2.586787, 3.51743], [5.776175, 0.039269, 4.158829], [7.675164, 1.742707, 14.346239], [1.915921, 3.463011, 13.145209], [5.759211, 0.926556, 12.472252], [7.681482, 2.613787, 11.614304], [7.682653, 0.076797, 10.681749], [5.760632, 1.771258, 9.8573], [7.682912, 3.46572, 9.032851], [7.684082, 0.92873, 8.100296], [1.917753, 2.61596, 7.242348], [5.761043, 0.079505, 6.569391], [7.6904, 1.79981, 5.368361], [3.822939, 7.801306, 15.555771], [3.825274, 5.253787, 16.19717], [1.901494, 6.958908, 17.117439], [1.901215, 4.415428, 18.029207], [3.82321, 6.104957, 18.804414], [7.666764, 3.526299, 19.70333], [7.698055, 6.033675, 0.910186], [1.931449, 7.723204, 1.685393], [1.93117, 5.179725, 2.597161], [7.695991, 6.884845, 3.51743], [7.698325, 4.337327, 4.158829], [1.908714, 6.040765, 14.346239], [3.838071, 7.761069, 13.145209], [7.681361, 5.224614, 12.472252], [1.915032, 6.911845, 11.614304], [1.916203, 4.374855, 10.681749], [7.682782, 6.069316, 9.8573], [1.916462, 7.763778, 9.032851], [1.917632, 5.226788, 8.100296], [3.839903, 6.914018, 7.242348], [7.683193, 4.377563, 6.569391], [1.92395, 6.097868, 5.368361]]}, "relaxed_by_dft_angstrom": {"symbols": ["Ir", "Ir", "Ir", "Ir", "Ir", "Ir", "Ir", "Ir", "Ir", "Ir", "Ir", "Ir", "Ir", "Ir", "Ir", "Ir", "Ir", "Ir", "Ir", "Ir", "Ir", "Ir", "Ir", "Ir", "Ir", "Ir", "Ir", "Ir", "Ir", "Ir", "Ir", "Ir", "Ir", "Ir", "Ir", "Ir", "Ir", "Ir", "Ir", "Ir", "Ir", "Ir", "Ir", "Ir", "Ir", "Ir", "Ir", "Ir", "Ir", "Ir", "Ir", "Ir", "Ir", "Ir", "Ir", "Ir", "Ir", "Ir", "Ir", "Ir", "Ir", "Ir", "Ir", "Ir", "Ir", "Ir", "Ir", "Ir", "Ir", "Ir", "Ir", "Ir", "Ir", "Ir", "Ir", "Ir", "Ir", "Ir", "Ir", "Ir", "Ir", "Ir", "Ir", "Ir", "Ir", "Ir", "Ir", "Ir"], "cell": [[7.6886, 0.0, 0.0], [0.0, 8.596116, 0.0], [1.890114, -0.787977, 19.69206]], "positions": [[5.74507, 3.507151, 15.552543], [5.747005, 0.956034, 16.211395], [3.823816, 2.675228, 17.130633], [3.823173, 0.119091, 18.03017], [5.745044, 1.812595, 18.803664], [9.588914, -0.771759, 19.70333], [1.93192, 1.729922, 0.910936], [3.853791, 3.423425, 1.68443], [3.853148, 0.867288, 2.583967], [1.929959, 2.586482, 3.503205], [1.931894, 0.035366, 4.162057], [3.831095, 1.735178, 14.336162], [5.760134, 3.450643, 13.148311], [1.9144, 0.919624, 12.457436], [3.837119, 2.622709, 11.604818], [3.838188, 0.066675, 10.683471], [1.916332, 1.771258, 9.8573], [3.838776, 3.475842, 9.031129], [3.839846, 0.919807, 8.109782], [5.762564, 2.622892, 7.257164], [1.91683, 0.091873, 6.566289], [3.84587, 1.807338, 5.378438], [7.66722, 7.805209, 15.552543], [7.669155, 5.254092, 16.211395], [5.745966, 6.973286, 17.130633], [5.745323, 4.417149, 18.03017], [7.667194, 6.110653, 18.803664], [3.822464, 3.526299, 19.70333], [3.85407, 6.02798, 0.910936], [5.775941, 7.721483, 1.68443], [5.775298, 5.165346, 2.583967], [3.852109, 6.88454, 3.503205], [3.854044, 4.333424, 4.162057], [5.753245, 6.033236, 14.336162], [7.682284, 7.748701, 13.148311], [3.83655, 5.217682, 12.457436], [5.759269, 6.920767, 11.604818], [5.760338, 4.364733, 10.683471], [3.838482, 6.069316, 9.8573], [5.760926, 7.7739, 9.031129], [5.761996, 5.217865, 8.109782], [7.684714, 6.92095, 7.257164], [3.83898, 4.389931, 6.566289], [5.76802, 6.105396, 5.378438], [1.90077, 3.507151, 15.552543], [1.902705, 0.956034, 16.211395], [7.668116, 2.675228, 17.130633], [7.667473, 0.119091, 18.03017], [1.900744, 1.812595, 18.803664], [5.744614, -0.771759, 19.70333], [5.77622, 1.729922, 0.910936], [7.698091, 3.423425, 1.68443], [7.697448, 0.867288, 2.583967], [5.774259, 2.586482, 3.503205], [5.776194, 0.035366, 4.162057], [7.675395, 1.735178, 14.336162], [1.915834, 3.450643, 13.148311], [5.7587, 0.919624, 12.457436], [7.681419, 2.622709, 11.604818], [7.682488, 0.066675, 10.683471], [5.760632, 1.771258, 9.8573], [7.683076, 3.475842, 9.031129], [7.684146, 0.919807, 8.109782], [1.918264, 2.622892, 7.257164], [5.76113, 0.091873, 6.566289], [7.69017, 1.807338, 5.378438], [3.82292, 7.805209, 15.552543], [3.824855, 5.254092, 16.211395], [1.901666, 6.973286, 17.130633], [1.901023, 4.417149, 18.03017], [3.822894, 6.110653, 18.803664], [7.666764, 3.526299, 19.70333], [7.69837, 6.02798, 0.910936], [1.931641, 7.721483, 1.68443], [1.930998, 5.165346, 2.583967], [7.696409, 6.88454, 3.503205], [7.698344, 4.333424, 4.162057], [1.908945, 6.033236, 14.336162], [3.837984, 7.748701, 13.148311], [7.68085, 5.217682, 12.457436], [1.914969, 6.920767, 11.604818], [1.916038, 4.364733, 10.683471], [7.682782, 6.069316, 9.8573], [1.916626, 7.7739, 9.031129], [1.917696, 5.217865, 8.109782], [3.840414, 6.92095, 7.257164], [7.68328, 4.389931, 6.566289], [1.92372, 6.105396, 5.378438]]}}, {"cell": "Σ5(210) tilt boundary with one Ge", "site": "in place of one Ir, 0.2 Å from site 2, 10 neighbours at 2.37–3.04 Å and the next at 3.66", "energy_from_the_grain_eV": -1.344, "k_mesh": [4, 4, 2], "energy_eV": -1043828.5793040679, "stress_GPa": [[4.1698, 0.012, -0.1239], [0.012, 4.323, -0.0086], [-0.1239, -0.0086, 0.19]], "total_site_moment_bohr_magnetons": 0.0, "start_made_by": "relaxation in the learned potential PET-OMat", "start_angstrom": {"symbols": ["Ir", "Ir", "Ir", "Ir", "Ir", "Ir", "Ir", "Ir", "Ir", "Ir", "Ir", "Ir", "Ir", "Ir", "Ir", "Ir", "Ir", "Ir", "Ir", "Ir", "Ir", "Ir", "Ir", "Ir", "Ir", "Ir", "Ir", "Ir", "Ir", "Ir", "Ir", "Ir", "Ir", "Ir", "Ir", "Ir", "Ir", "Ir", "Ir", "Ir", "Ir", "Ir", "Ir", "Ir", "Ir", "Ir", "Ir", "Ir", "Ir", "Ir", "Ir", "Ir", "Ir", "Ir", "Ir", "Ir", "Ir", "Ir", "Ir", "Ir", "Ir", "Ir", "Ir", "Ir", "Ir", "Ir", "Ir", "Ir", "Ir", "Ir", "Ir", "Ir", "Ir", "Ir", "Ir", "Ir", "Ir", "Ir", "Ge", "Ir", "Ir", "Ir", "Ir", "Ir", "Ir", "Ir", "Ir", "Ir"], "cell": [[7.6886, 0.0, 0.0], [0.0, 8.596116, 0.0], [1.890114, -0.787977, 19.69206]], "positions": [[5.748167, 3.435385, 15.561569], [5.74432, 0.900491, 16.206466], [3.826622, 2.610912, 17.133391], [3.826142, 0.04854, 18.003867], [5.748551, 1.75081, 18.80176], [9.591434, -0.826717, 19.700491], [1.935651, 1.66999, 0.8946], [3.856473, 3.368579, 1.684903], [3.855725, 0.818123, 2.583427], [1.936529, 2.542692, 3.499708], [1.934599, -0.01801, 4.166904], [3.829339, 1.758126, 14.361814], [5.766006, 3.531655, 13.160018], [1.862783, 1.011656, 12.450671], [3.833873, 2.671262, 11.631758], [3.83539, 0.149785, 10.684575], [1.913006, 1.841836, 9.861421], [3.835601, 3.549341, 9.04279], [3.83635, 0.993651, 8.101858], [5.763204, 2.684119, 7.260271], [1.91164, 0.158513, 6.572643], [3.841495, 1.823458, 5.429882], [7.670126, 7.738501, 15.559168], [7.671528, 5.20072, 16.230215], [5.739866, 6.916467, 17.111771], [5.747443, 4.356829, 18.028159], [7.670768, 6.057254, 18.800498], [3.824923, 3.47084, 19.706948], [3.859303, 5.973159, 0.907942], [5.779636, 7.669073, 1.682424], [5.778453, 5.117919, 2.58701], [3.855721, 6.844294, 3.505622], [3.85713, 4.28273, 4.171711], [5.77814, 5.996249, 14.394697], [7.678096, 7.838387, 13.163621], [3.833853, 5.240895, 12.442873], [5.741335, 6.989616, 11.666813], [5.761567, 4.436324, 10.694472], [3.834958, 6.145169, 9.90103], [5.752303, 7.846642, 9.048012], [5.764453, 5.291786, 8.12784], [7.681482, 6.987708, 7.258392], [3.835229, 4.465632, 6.579529], [5.762082, 6.122372, 5.410559], [1.903624, 3.435113, 15.561303], [1.91035, 0.900592, 16.206646], [7.670671, 2.617376, 17.133839], [7.670435, 0.059672, 18.026057], [1.903436, 1.750418, 18.800772], [5.747622, -0.827118, 19.700479], [5.779267, 1.673981, 0.911346], [7.702044, 3.367859, 1.682195], [7.701688, 0.820457, 2.584464], [5.774389, 2.545229, 3.508963], [5.781556, -0.016356, 4.167539], [7.673142, 1.739489, 14.396746], [1.902657, 3.532003, 13.160239], [5.804105, 1.012219, 12.449977], [7.678906, 2.734966, 11.571906], [7.679087, 0.13661, 10.692594], [5.756952, 1.841991, 9.861164], [7.679582, 3.547003, 9.019254], [7.680791, 0.978262, 8.118195], [1.911344, 2.684184, 7.259658], [5.757864, 0.157999, 6.57295], [7.686984, 1.817604, 5.39935], [3.827582, 7.72332, 15.456559], [3.827372, 5.201995, 16.205394], [1.913809, 6.916356, 17.110704], [1.904954, 4.356936, 18.027566], [3.825812, 6.053838, 18.798098], [7.669698, 3.471302, 19.708542], [7.699871, 5.972632, 0.907993], [1.934612, 7.667812, 1.679821], [1.934629, 5.117819, 2.584478], [7.699574, 6.842023, 3.504146], [7.703291, 4.276646, 4.167316], [1.878471, 5.996586, 14.395281], [3.834228, 7.914881, 13.098465], [7.677498, 5.28947, 12.484965], [1.926637, 6.989573, 11.666026], [1.908574, 4.435886, 10.694328], [7.679911, 6.136502, 9.855344], [1.918799, 7.846891, 9.047258], [1.908682, 5.291633, 8.127713], [3.837277, 6.978889, 7.2768], [7.679259, 4.47167, 6.570212], [1.922521, 6.120962, 5.408987]]}, "relaxed_by_dft_angstrom": {"symbols": ["Ir", "Ir", "Ir", "Ir", "Ir", "Ir", "Ir", "Ir", "Ir", "Ir", "Ir", "Ir", "Ir", "Ir", "Ir", "Ir", "Ir", "Ir", "Ir", "Ir", "Ir", "Ir", "Ir", "Ir", "Ir", "Ir", "Ir", "Ir", "Ir", "Ir", "Ir", "Ir", "Ir", "Ir", "Ir", "Ir", "Ir", "Ir", "Ir", "Ir", "Ir", "Ir", "Ir", "Ir", "Ir", "Ir", "Ir", "Ir", "Ir", "Ir", "Ir", "Ir", "Ir", "Ir", "Ir", "Ir", "Ir", "Ir", "Ir", "Ir", "Ir", "Ir", "Ir", "Ir", "Ir", "Ir", "Ir", "Ir", "Ir", "Ir", "Ir", "Ir", "Ir", "Ir", "Ir", "Ir", "Ir", "Ir", "Ge", "Ir", "Ir", "Ir", "Ir", "Ir", "Ir", "Ir", "Ir", "Ir"], "cell": [[7.6886, 0.0, 0.0], [0.0, 8.596116, 0.0], [1.890114, -0.787977, 19.69206]], "positions": [[5.746959, 3.424825, 15.562281], [5.742009, 0.897282, 16.20199], [3.825235, 2.607026, 17.132847], [3.824892, 0.043802, 18.000694], [5.746839, 1.74285, 18.799176], [9.590658, -0.833034, 19.698502], [1.934166, 1.663292, 0.895738], [3.855759, 3.362386, 1.682709], [3.854781, 0.814227, 2.581604], [1.932577, 2.538696, 3.500953], [1.933824, -0.023413, 4.166706], [3.829625, 1.733197, 14.376408], [5.769975, 3.540856, 13.159442], [1.869958, 1.014123, 12.458312], [3.835333, 2.68714, 11.614733], [3.836404, 0.161696, 10.683575], [1.915483, 1.849572, 9.86387], [3.837311, 3.551572, 9.037367], [3.837986, 1.001363, 8.097543], [5.763397, 2.690416, 7.259733], [1.915499, 0.164857, 6.571962], [3.840932, 1.825682, 5.432759], [7.669201, 7.745829, 15.56171], [7.670776, 5.196488, 16.214546], [5.740128, 6.908384, 17.104454], [5.748058, 4.348955, 18.025613], [7.669157, 6.047905, 18.796818], [3.823818, 3.463993, 19.707449], [3.857448, 5.966587, 0.902731], [5.777258, 7.662189, 1.680427], [5.776475, 5.114317, 2.586893], [3.854265, 6.839321, 3.505236], [3.854665, 4.275705, 4.1729], [5.778478, 6.004525, 14.407002], [7.680653, 7.839941, 13.165802], [3.835033, 5.245776, 12.450766], [5.732883, 6.995726, 11.666076], [5.763356, 4.445001, 10.692567], [3.836446, 6.15152, 9.898362], [5.756485, 7.858698, 9.045322], [5.768846, 5.299606, 8.125177], [7.68282, 6.993556, 7.256351], [3.837778, 4.475672, 6.581219], [5.759118, 6.131306, 5.422399], [1.902932, 3.42461, 15.562485], [1.909823, 0.896877, 16.201756], [7.669513, 2.614987, 17.132619], [7.668918, 0.051861, 18.028636], [1.902657, 1.742699, 18.798482], [5.746115, -0.833695, 19.698132], [5.777748, 1.666499, 0.908216], [7.7, 3.361155, 1.679422], [7.699578, 0.816378, 2.582957], [5.774804, 2.542911, 3.508537], [5.779797, -0.021021, 4.167786], [7.673249, 1.738299, 14.408474], [1.902744, 3.541061, 13.159617], [5.800491, 1.014092, 12.458214], [7.680032, 2.728074, 11.584981], [7.68083, 0.140959, 10.696069], [5.757541, 1.849724, 9.864032], [7.681232, 3.551477, 9.020113], [7.682285, 0.983436, 8.118519], [1.914022, 2.690131, 7.259754], [5.758573, 0.164906, 6.572261], [7.68842, 1.823531, 5.411783], [3.825743, 7.709061, 15.460608], [3.82599, 5.192812, 16.209832], [1.910494, 6.908765, 17.10449], [1.90185, 4.349701, 18.025818], [3.824463, 6.046593, 18.79553], [7.668286, 3.465479, 19.710191], [7.698453, 5.966153, 0.904102], [1.933548, 7.661976, 1.677391], [1.933262, 5.115343, 2.582794], [7.696582, 6.839369, 3.507974], [7.702267, 4.273821, 4.167278], [1.878449, 6.004612, 14.407938], [3.836562, 7.926527, 13.097605], [7.679058, 5.297472, 12.478571], [1.93826, 6.996038, 11.665456], [1.909424, 4.444557, 10.692226], [7.680978, 6.14385, 9.850126], [1.917501, 7.858429, 9.044867], [1.907605, 5.299719, 8.124756], [3.838909, 6.985586, 7.270215], [7.681516, 4.472818, 6.566615], [1.927606, 6.128895, 5.419776]]}}, {"cell": "Σ5(210) tilt boundary with one Ge", "site": "in place of one Ir, 0.2 Å from site 1, 10 neighbours at 2.38–3.08 Å and the next at 3.63", "energy_from_the_grain_eV": -1.246, "k_mesh": [4, 4, 2], "energy_eV": -1043828.4833046626, "stress_GPa": [[4.1203, 0.0095, -0.1297], [0.0095, 4.4016, -0.5164], [-0.1297, -0.5164, 0.0867]], "total_site_moment_bohr_magnetons": 0.0, "start_made_by": "relaxation in the learned potential PET-OMat", "start_angstrom": {"symbols": ["Ir", "Ir", "Ir", "Ir", "Ir", "Ir", "Ir", "Ir", "Ir", "Ir", "Ir", "Ir", "Ir", "Ir", "Ir", "Ir", "Ir", "Ir", "Ir", "Ir", "Ir", "Ir", "Ge", "Ir", "Ir", "Ir", "Ir", "Ir", "Ir", "Ir", "Ir", "Ir", "Ir", "Ir", "Ir", "Ir", "Ir", "Ir", "Ir", "Ir", "Ir", "Ir", "Ir", "Ir", "Ir", "Ir", "Ir", "Ir", "Ir", "Ir", "Ir", "Ir", "Ir", "Ir", "Ir", "Ir", "Ir", "Ir", "Ir", "Ir", "Ir", "Ir", "Ir", "Ir", "Ir", "Ir", "Ir", "Ir", "Ir", "Ir", "Ir", "Ir", "Ir", "Ir", "Ir", "Ir", "Ir", "Ir", "Ir", "Ir", "Ir", "Ir", "Ir", "Ir", "Ir", "Ir", "Ir", "Ir"], "cell": [[7.6886, 0.0, 0.0], [0.0, 8.596116, 0.0], [1.890114, -0.787977, 19.69206]], "positions": [[5.736828, 3.565598, 15.550639], [5.700398, 1.026217, 16.231453], [3.825344, 2.765159, 17.169574], [3.824942, 0.174655, 18.031411], [5.747307, 1.868475, 18.813517], [9.58666, -0.719239, 19.697284], [1.933523, 1.783214, 0.909553], [3.857237, 3.480767, 1.695183], [3.853222, 0.914548, 2.588871], [1.93094, 2.633498, 3.507772], [1.933681, 0.096187, 4.168525], [3.831336, 1.724648, 14.291416], [5.756782, 3.382613, 13.150235], [1.908906, 0.862685, 12.479884], [3.835117, 2.562497, 11.614051], [3.836046, 0.007021, 10.698205], [1.915569, 1.709681, 9.869963], [3.836512, 3.416322, 9.040547], [3.837985, 0.862412, 8.12142], [5.761112, 2.570426, 7.268764], [1.909355, 0.027466, 6.573952], [3.847286, 1.807542, 5.36037], [7.670252, 7.944894, 15.613361], [7.670222, 5.272808, 16.236118], [5.751808, 7.017025, 17.089825], [5.744822, 4.469656, 18.02854], [7.668592, 6.17251, 18.780635], [3.823827, 3.579371, 19.718585], [3.849261, 6.091344, 0.900196], [5.777734, 7.774217, 1.68576], [5.777077, 5.217858, 2.584261], [3.853858, 6.930715, 3.504876], [3.854371, 4.393771, 4.166664], [5.726874, 5.984052, 14.293556], [7.679334, 7.674197, 13.255344], [3.834507, 5.163052, 12.454027], [5.768664, 6.863721, 11.636529], [5.759518, 4.304642, 10.69484], [3.836468, 6.014112, 9.868999], [5.758787, 7.71599, 9.047978], [5.758249, 5.162086, 8.126615], [7.68193, 6.868965, 7.272173], [3.835982, 4.327785, 6.571189], [5.768869, 6.104691, 5.359816], [1.910953, 3.565761, 15.550859], [1.952411, 1.026171, 16.231451], [7.66941, 2.703983, 17.108106], [7.669359, 0.18357, 18.039075], [1.901917, 1.868653, 18.813735], [5.750409, -0.718837, 19.69701], [5.777994, 1.787422, 0.916363], [7.698041, 3.480608, 1.695929], [7.700724, 0.913716, 2.588615], [5.776861, 2.629519, 3.492365], [5.777251, 0.090812, 4.166019], [7.675789, 1.753591, 14.327204], [1.914125, 3.382143, 13.150284], [5.75978, 0.863142, 12.479919], [7.679325, 2.555116, 11.615711], [7.68001, -0.006127, 10.720741], [5.757073, 1.709976, 9.869759], [7.681152, 3.414554, 9.042213], [7.681851, 0.855425, 8.142766], [1.915287, 2.569704, 7.270633], [5.762908, 0.029801, 6.572089], [7.690286, 1.80488, 5.36909], [3.823642, 7.871097, 15.546744], [3.826465, 5.303765, 16.194658], [1.899049, 7.017479, 17.091448], [1.905424, 4.469612, 18.028431], [3.825094, 6.163641, 18.821387], [7.668499, 3.579654, 19.700021], [7.706879, 6.091572, 0.90009], [1.933678, 7.784136, 1.695796], [1.932629, 5.215108, 2.587756], [7.698109, 6.930938, 3.505151], [7.700987, 4.39423, 4.16739], [1.936104, 5.983096, 14.293432], [3.835236, 7.68186, 13.152786], [7.679024, 5.16443, 12.478036], [1.901626, 6.863642, 11.637054], [1.912459, 4.304863, 10.695124], [7.680464, 6.011157, 9.870646], [1.914449, 7.715596, 9.049574], [1.91731, 5.162448, 8.126649], [3.838809, 6.87233, 7.269164], [7.680509, 4.326722, 6.572668], [1.924415, 6.105129, 5.369351]]}, "relaxed_by_dft_angstrom": {"symbols": ["Ir", "Ir", "Ir", "Ir", "Ir", "Ir", "Ir", "Ir", "Ir", "Ir", "Ir", "Ir", "Ir", "Ir", "Ir", "Ir", "Ir", "Ir", "Ir", "Ir", "Ir", "Ir", "Ge", "Ir", "Ir", "Ir", "Ir", "Ir", "Ir", "Ir", "Ir", "Ir", "Ir", "Ir", "Ir", "Ir", "Ir", "Ir", "Ir", "Ir", "Ir", "Ir", "Ir", "Ir", "Ir", "Ir", "Ir", "Ir", "Ir", "Ir", "Ir", "Ir", "Ir", "Ir", "Ir", "Ir", "Ir", "Ir", "Ir", "Ir", "Ir", "Ir", "Ir", "Ir", "Ir", "Ir", "Ir", "Ir", "Ir", "Ir", "Ir", "Ir", "Ir", "Ir", "Ir", "Ir", "Ir", "Ir", "Ir", "Ir", "Ir", "Ir", "Ir", "Ir", "Ir", "Ir", "Ir", "Ir"], "cell": [[7.6886, 0.0, 0.0], [0.0, 8.596116, 0.0], [1.890114, -0.787977, 19.69206]], "positions": [[5.733, 3.569916, 15.553685], [5.704308, 1.025247, 16.21973], [3.823548, 2.757215, 17.153845], [3.823428, 0.173492, 18.026987], [5.745493, 1.871818, 18.814698], [9.587754, -0.710994, 19.697172], [1.9323, 1.790585, 0.907379], [3.855181, 3.488072, 1.697167], [3.852344, 0.921825, 2.591208], [1.929797, 2.636105, 3.504407], [1.932094, 0.105248, 4.169105], [3.83296, 1.715515, 14.287175], [5.762217, 3.380117, 13.153215], [1.910448, 0.863838, 12.478077], [3.836507, 2.560221, 11.619375], [3.837856, 0.002086, 10.694304], [1.917522, 1.704285, 9.869178], [3.837873, 3.408944, 9.042617], [3.838825, 0.856569, 8.124304], [5.762637, 2.565758, 7.266897], [1.91322, 0.015748, 6.575539], [3.847974, 1.803593, 5.350021], [7.666811, 7.949124, 15.62115], [7.669083, 5.271106, 16.237385], [5.759291, 7.015322, 17.08707], [5.742946, 4.474374, 18.032008], [7.667715, 6.177725, 18.789141], [3.822977, 3.581428, 19.718204], [3.846711, 6.099131, 0.901545], [5.775889, 7.783136, 1.690918], [5.775637, 5.224242, 2.582119], [3.854545, 6.935089, 3.50078], [3.852072, 4.40411, 4.167798], [5.724663, 5.987739, 14.29083], [7.68032, 7.674807, 13.258847], [3.835662, 5.161746, 12.464877], [5.770222, 6.856619, 11.646981], [5.759985, 4.301363, 10.698304], [3.837246, 6.007174, 9.871574], [5.760652, 7.706504, 9.052709], [5.758688, 5.156907, 8.13227], [7.683233, 6.863727, 7.27079], [3.839678, 4.317599, 6.571784], [5.770875, 6.103416, 5.349677], [1.913119, 3.569686, 15.553725], [1.946154, 1.025447, 16.219674], [7.668502, 2.715894, 17.121519], [7.667641, 0.189609, 18.036986], [1.901044, 1.871752, 18.815462], [5.746477, -0.710713, 19.697072], [5.776398, 1.794789, 0.917086], [7.697054, 3.48742, 1.697855], [7.69853, 0.921055, 2.590907], [5.774602, 2.636893, 3.496465], [5.776229, 0.104442, 4.168002], [7.676947, 1.72218, 14.303628], [1.912533, 3.380411, 13.153226], [5.761959, 0.863696, 12.478371], [7.681075, 2.551162, 11.618546], [7.6815, -0.008515, 10.720037], [5.758134, 1.704438, 9.868182], [7.682559, 3.40517, 9.044206], [7.683464, 0.851069, 8.139775], [1.91686, 2.56597, 7.266673], [5.762416, 0.016459, 6.573986], [7.692465, 1.802222, 5.356307], [3.823711, 7.870264, 15.547727], [3.825237, 5.308481, 16.197517], [1.888278, 7.015711, 17.086572], [1.904054, 4.474438, 18.032077], [3.822912, 6.164473, 18.827166], [7.666727, 3.580272, 19.701911], [7.706142, 6.099012, 0.901596], [1.932079, 7.791979, 1.698035], [1.930949, 5.223015, 2.5941], [7.693876, 6.93575, 3.500416], [7.699852, 4.4057, 4.168875], [1.940676, 5.987466, 14.290087], [3.836991, 7.693885, 13.151428], [7.680487, 5.161638, 12.474287], [1.90243, 6.857345, 11.647549], [1.9149, 4.301424, 10.698293], [7.682317, 6.006173, 9.86966], [1.915281, 7.705543, 9.052836], [1.919364, 5.157215, 8.13035], [3.840737, 6.867445, 7.265997], [7.680224, 4.315745, 6.573573], [1.925796, 6.104844, 5.355177]]}}, {"cell": "clean Σ9(221) tilt boundary", "k_mesh": [4, 4, 2], "energy_eV": -1147066.0286513057, "stress_GPa": [[1.8334, -0.0, -0.0], [-0.0, 0.2645, -0.0], [-0.0, -0.0, -0.5815]], "total_site_moment_bohr_magnetons": 0.0, "start_made_by": "relaxation in the learned potential PET-OMat", "start_angstrom": {"symbols": ["Ir", "Ir", "Ir", "Ir", "Ir", "Ir", "Ir", "Ir", "Ir", "Ir", "Ir", "Ir", "Ir", "Ir", "Ir", "Ir", "Ir", "Ir", "Ir", "Ir", "Ir", "Ir", "Ir", "Ir", "Ir", "Ir", "Ir", "Ir", "Ir", "Ir", "Ir", "Ir", "Ir", "Ir", "Ir", "Ir", "Ir", "Ir", "Ir", "Ir", "Ir", "Ir", "Ir", "Ir", "Ir", "Ir", "Ir", "Ir", "Ir", "Ir", "Ir", "Ir", "Ir", "Ir", "Ir", "Ir", "Ir", "Ir", "Ir", "Ir", "Ir", "Ir", "Ir", "Ir", "Ir", "Ir", "Ir", "Ir", "Ir", "Ir", "Ir", "Ir", "Ir", "Ir", "Ir", "Ir", "Ir", "Ir", "Ir", "Ir", "Ir", "Ir", "Ir", "Ir", "Ir", "Ir", "Ir", "Ir", "Ir", "Ir", "Ir", "Ir", "Ir", "Ir", "Ir", "Ir"], "cell": [[8.154992, 0.0, -0.0], [-0.0, 8.154992, -0.0], [0.0, 0.0, 21.099792]], "positions": [[0.678684, 7.547526, 16.382604], [2.037849, 1.568102, 17.001145], [0.678684, 3.905621, 17.550378], [2.037849, 6.122814, 18.220064], [0.678684, 0.233562, 18.90288], [2.037849, 2.520916, 19.515899], [0.678684, 4.768518, 20.141892], [2.037849, 7.015633, 20.797578], [0.678684, 1.164961, 0.329285], [2.037849, 3.412075, 0.98497], [0.678684, 5.659678, 1.610963], [2.037849, 7.947032, 2.223982], [0.678684, 2.05778, 2.906798], [2.037849, 4.274973, 3.576485], [0.678684, 6.612492, 4.125717], [2.037849, 0.633068, 4.744258], [2.037849, 3.47003, 15.294155], [0.678684, 5.645598, 14.675613], [2.037849, 7.983117, 14.126381], [0.678684, 2.045318, 13.456694], [2.037849, 4.311058, 12.773879], [0.678684, 6.598411, 12.160859], [2.037849, 0.691023, 11.534866], [0.678684, 2.938137, 10.879181], [2.037849, 5.242457, 10.247682], [0.678684, 7.489571, 9.591996], [2.037849, 1.582182, 8.966003], [0.678684, 3.869536, 8.352984], [2.037849, 6.135276, 7.670168], [0.678684, 0.197477, 7.000481], [2.037849, 2.534996, 6.451249], [0.678684, 4.710563, 5.832708], [3.397014, 7.547526, 16.382604], [4.75618, 1.568102, 17.001145], [3.397014, 3.905621, 17.550378], [4.75618, 6.122814, 18.220064], [3.397014, 0.233562, 18.90288], [4.75618, 2.520916, 19.515899], [3.397014, 4.768518, 20.141892], [4.75618, 7.015633, 20.797578], [3.397014, 1.164961, 0.329285], [4.75618, 3.412075, 0.98497], [3.397014, 5.659678, 1.610963], [4.75618, 7.947032, 2.223982], [3.397014, 2.05778, 2.906798], [4.75618, 4.274973, 3.576485], [3.397014, 6.612492, 4.125717], [4.75618, 0.633068, 4.744258], [4.75618, 3.47003, 15.294155], [3.397014, 5.645598, 14.675613], [4.75618, 7.983117, 14.126381], [3.397014, 2.045318, 13.456694], [4.75618, 4.311058, 12.773879], [3.397014, 6.598411, 12.160859], [4.75618, 0.691023, 11.534866], [3.397014, 2.938137, 10.879181], [4.75618, 5.242457, 10.247682], [3.397014, 7.489571, 9.591996], [4.75618, 1.582182, 8.966003], [3.397014, 3.869536, 8.352984], [4.75618, 6.135276, 7.670168], [3.397014, 0.197477, 7.000481], [4.75618, 2.534996, 6.451249], [3.397014, 4.710563, 5.832708], [6.115345, 7.547526, 16.382604], [7.47451, 1.568102, 17.001145], [6.115345, 3.905621, 17.550378], [7.47451, 6.122814, 18.220064], [6.115345, 0.233562, 18.90288], [7.47451, 2.520916, 19.515899], [6.115345, 4.768518, 20.141892], [7.47451, 7.015633, 20.797578], [6.115345, 1.164961, 0.329285], [7.47451, 3.412075, 0.98497], [6.115345, 5.659678, 1.610963], [7.47451, 7.947032, 2.223982], [6.115345, 2.05778, 2.906798], [7.47451, 4.274973, 3.576485], [6.115345, 6.612492, 4.125717], [7.47451, 0.633068, 4.744258], [7.47451, 3.47003, 15.294155], [6.115345, 5.645598, 14.675613], [7.47451, 7.983117, 14.126381], [6.115345, 2.045318, 13.456694], [7.47451, 4.311058, 12.773879], [6.115345, 6.598411, 12.160859], [7.47451, 0.691023, 11.534866], [6.115345, 2.938137, 10.879181], [7.47451, 5.242457, 10.247682], [6.115345, 7.489571, 9.591996], [7.47451, 1.582182, 8.966003], [6.115345, 3.869536, 8.352984], [7.47451, 6.135276, 7.670168], [6.115345, 0.197477, 7.000481], [7.47451, 2.534996, 6.451249], [6.115345, 4.710563, 5.832708]]}, "relaxed_by_dft_angstrom": {"symbols": ["Ir", "Ir", "Ir", "Ir", "Ir", "Ir", "Ir", "Ir", "Ir", "Ir", "Ir", "Ir", "Ir", "Ir", "Ir", "Ir", "Ir", "Ir", "Ir", "Ir", "Ir", "Ir", "Ir", "Ir", "Ir", "Ir", "Ir", "Ir", "Ir", "Ir", "Ir", "Ir", "Ir", "Ir", "Ir", "Ir", "Ir", "Ir", "Ir", "Ir", "Ir", "Ir", "Ir", "Ir", "Ir", "Ir", "Ir", "Ir", "Ir", "Ir", "Ir", "Ir", "Ir", "Ir", "Ir", "Ir", "Ir", "Ir", "Ir", "Ir", "Ir", "Ir", "Ir", "Ir", "Ir", "Ir", "Ir", "Ir", "Ir", "Ir", "Ir", "Ir", "Ir", "Ir", "Ir", "Ir", "Ir", "Ir", "Ir", "Ir", "Ir", "Ir", "Ir", "Ir", "Ir", "Ir", "Ir", "Ir", "Ir", "Ir", "Ir", "Ir", "Ir", "Ir", "Ir", "Ir"], "cell": [[8.154992, 0.0, 0.0], [0.0, 8.154992, 0.0], [0.0, 0.0, 21.099792]], "positions": [[0.678684, 7.545888, 16.38492], [2.037849, 1.570684, 17.001406], [0.678684, 3.912919, 17.555837], [2.037849, 6.133328, 18.237597], [0.678684, 0.245421, 18.905398], [2.037849, 2.519576, 19.513213], [0.678684, 4.77002, 20.144828], [2.037849, 7.016906, 20.796733], [0.678684, 1.163688, 0.330129], [2.037849, 3.410573, 0.982035], [0.678684, 5.661018, 1.613649], [2.037849, 7.935173, 2.221464], [0.678684, 2.047265, 2.889265], [2.037849, 4.267675, 3.571025], [0.678684, 6.609909, 4.125457], [2.037849, 0.634706, 4.741943], [2.037849, 3.468392, 15.291839], [0.678684, 5.64818, 14.675353], [2.037849, 7.990415, 14.120921], [0.678684, 2.055832, 13.439161], [2.037849, 4.322917, 12.77136], [0.678684, 6.597072, 12.163545], [2.037849, 0.692524, 11.531931], [0.678684, 2.93941, 10.880025], [2.037849, 5.241184, 10.246837], [0.678684, 7.488069, 9.594932], [2.037849, 1.583522, 8.963317], [0.678684, 3.857677, 8.355502], [2.037849, 6.124761, 7.687701], [0.678684, 0.190179, 7.005941], [2.037849, 2.532413, 6.45151], [0.678684, 4.712202, 5.835024], [3.397014, 7.545888, 16.38492], [4.75618, 1.570684, 17.001406], [3.397014, 3.912919, 17.555837], [4.75618, 6.133328, 18.237597], [3.397014, 0.245421, 18.905398], [4.75618, 2.519576, 19.513213], [3.397014, 4.77002, 20.144828], [4.75618, 7.016906, 20.796733], [3.397014, 1.163688, 0.330129], [4.75618, 3.410573, 0.982035], [3.397014, 5.661018, 1.613649], [4.75618, 7.935173, 2.221464], [3.397014, 2.047265, 2.889265], [4.75618, 4.267675, 3.571025], [3.397014, 6.609909, 4.125457], [4.75618, 0.634706, 4.741943], [4.75618, 3.468392, 15.291839], [3.397014, 5.64818, 14.675353], [4.75618, 7.990415, 14.120921], [3.397014, 2.055832, 13.439161], [4.75618, 4.322917, 12.77136], [3.397014, 6.597072, 12.163545], [4.75618, 0.692524, 11.531931], [3.397014, 2.93941, 10.880025], [4.75618, 5.241184, 10.246837], [3.397014, 7.488069, 9.594932], [4.75618, 1.583522, 8.963317], [3.397014, 3.857677, 8.355502], [4.75618, 6.124761, 7.687701], [3.397014, 0.190179, 7.005941], [4.75618, 2.532413, 6.45151], [3.397014, 4.712202, 5.835024], [6.115345, 7.545888, 16.38492], [7.47451, 1.570684, 17.001406], [6.115345, 3.912919, 17.555837], [7.47451, 6.133328, 18.237597], [6.115345, 0.245421, 18.905398], [7.47451, 2.519576, 19.513213], [6.115345, 4.77002, 20.144828], [7.47451, 7.016906, 20.796733], [6.115345, 1.163688, 0.330129], [7.47451, 3.410573, 0.982035], [6.115345, 5.661018, 1.613649], [7.47451, 7.935173, 2.221464], [6.115345, 2.047265, 2.889265], [7.47451, 4.267675, 3.571025], [6.115345, 6.609909, 4.125457], [7.47451, 0.634706, 4.741943], [7.47451, 3.468392, 15.291839], [6.115345, 5.64818, 14.675353], [7.47451, 7.990415, 14.120921], [6.115345, 2.055832, 13.439161], [7.47451, 4.322917, 12.77136], [6.115345, 6.597072, 12.163545], [7.47451, 0.692524, 11.531931], [6.115345, 2.93941, 10.880025], [7.47451, 5.241184, 10.246837], [6.115345, 7.488069, 9.594932], [7.47451, 1.583522, 8.963317], [6.115345, 3.857677, 8.355502], [7.47451, 6.124761, 7.687701], [6.115345, 0.190179, 7.005941], [7.47451, 2.532413, 6.45151], [6.115345, 4.712202, 5.835024]]}}, {"cell": "Σ9(221) tilt boundary with one Ge", "site": "in place of one Ir, 0.1 Å from site 2, with like sites only 2.72 Å apart, 10 neighbours at 2.47–2.89 Å and the next at 3.31", "energy_from_the_grain_eV": -0.715, "k_mesh": [4, 4, 2], "energy_eV": -1139420.4871278051, "stress_GPa": [[1.6973, -0.0, -0.0], [-0.0, 0.2215, 0.5897], [-0.0, 0.5897, -0.4683]], "total_site_moment_bohr_magnetons": 0.0, "start_made_by": "relaxation in the learned potential PET-OMat", "start_angstrom": {"symbols": ["Ir", "Ir", "Ir", "Ir", "Ir", "Ir", "Ir", "Ir", "Ir", "Ir", "Ir", "Ir", "Ir", "Ir", "Ir", "Ir", "Ir", "Ir", "Ir", "Ir", "Ir", "Ir", "Ir", "Ir", "Ir", "Ir", "Ir", "Ir", "Ir", "Ir", "Ir", "Ir", "Ir", "Ir", "Ir", "Ir", "Ir", "Ir", "Ir", "Ir", "Ir", "Ir", "Ir", "Ir", "Ir", "Ir", "Ir", "Ir", "Ir", "Ir", "Ir", "Ir", "Ir", "Ir", "Ir", "Ir", "Ir", "Ir", "Ir", "Ir", "Ir", "Ir", "Ir", "Ir", "Ir", "Ir", "Ir", "Ir", "Ir", "Ir", "Ir", "Ir", "Ir", "Ir", "Ir", "Ir", "Ir", "Ir", "Ir", "Ir", "Ir", "Ge", "Ir", "Ir", "Ir", "Ir", "Ir", "Ir", "Ir", "Ir", "Ir", "Ir", "Ir", "Ir", "Ir", "Ir"], "cell": [[8.154992, 0.0, 0.0], [0.0, 8.154992, 0.0], [0.0, 0.0, 21.099792]], "positions": [[0.678464, 7.528112, 16.397638], [2.038793, 1.558014, 16.991743], [0.676561, 3.886018, 17.563767], [2.038793, 6.110307, 18.241884], [0.67981, 0.230044, 18.909609], [2.038793, 2.499203, 19.517081], [0.678438, 4.752762, 20.149183], [2.038793, 7.001012, 20.799353], [0.680419, 1.148503, 0.336718], [2.038793, 3.397116, 0.986573], [0.679349, 5.64772, 1.617071], [2.038793, 7.923716, 2.225616], [0.680042, 2.038248, 2.894545], [2.038793, 4.257146, 3.57881], [0.679091, 6.606129, 4.123735], [2.038793, 0.629462, 4.749751], [2.038793, 3.490194, 15.295974], [0.701264, 5.672789, 14.651933], [2.038793, 8.020287, 14.141765], [0.679235, 2.08871, 13.438122], [2.038793, 4.315835, 12.770556], [0.675861, 6.626175, 12.173798], [2.038793, 0.710785, 11.535081], [0.677785, 2.960467, 10.872743], [2.038793, 5.265209, 10.257003], [0.677812, 7.510697, 9.598526], [2.038793, 1.61675, 8.982695], [0.67802, 3.882419, 8.356551], [2.038793, 6.144825, 7.693009], [0.682757, 0.210638, 7.01528], [2.038793, 2.544202, 6.456354], [0.680724, 4.72607, 5.840262], [3.399123, 7.528112, 16.397638], [4.75644, 1.553764, 16.999299], [3.401025, 3.886018, 17.563767], [4.757335, 6.110905, 18.237695], [3.397777, 0.230044, 18.909609], [4.754403, 2.497431, 19.520359], [3.399149, 4.752762, 20.149183], [4.758433, 7.001973, 20.797567], [3.397167, 1.148503, 0.336718], [4.757106, 3.396871, 0.987892], [3.398238, 5.64772, 1.617071], [4.757416, 7.924686, 2.224312], [3.397544, 2.038248, 2.894545], [4.757113, 4.254721, 3.581575], [3.398495, 6.606129, 4.123735], [4.759076, 0.627984, 4.750821], [4.767318, 3.487228, 15.299851], [3.376323, 5.672789, 14.651933], [4.729209, 8.05258, 14.141411], [3.398352, 2.08871, 13.438122], [4.75457, 4.348341, 12.756069], [3.401725, 6.626175, 12.173798], [4.76, 0.714932, 11.536825], [3.399801, 2.960467, 10.872743], [4.762497, 5.274453, 10.255646], [3.399774, 7.510697, 9.598526], [4.757154, 1.608327, 8.962286], [3.399566, 3.882419, 8.356551], [4.755742, 6.142481, 7.689969], [3.394829, 0.210638, 7.01528], [4.757621, 2.547849, 6.447176], [3.396863, 4.72607, 5.840262], [6.116289, 7.513954, 16.358485], [7.476139, 1.553764, 16.999299], [6.116289, 3.867997, 17.588155], [7.475243, 6.110905, 18.237695], [6.116289, 0.22872, 18.897922], [7.478176, 2.497431, 19.520359], [6.116289, 4.752846, 20.150866], [7.474146, 7.001973, 20.797567], [6.116289, 1.146504, 0.329255], [7.475472, 3.396871, 0.987892], [6.116289, 5.647816, 1.617491], [7.475162, 7.924686, 2.224312], [6.116289, 2.036365, 2.89168], [7.475465, 4.254721, 3.581575], [6.116289, 6.604901, 4.123489], [7.473502, 0.627984, 4.750821], [7.465261, 3.487228, 15.299851], [6.116289, 5.624299, 14.751769], [7.503369, 8.05258, 14.141411], [6.116289, 2.095431, 13.441646], [7.478008, 4.348341, 12.756069], [6.116289, 6.623236, 12.222151], [7.472578, 0.714932, 11.536825], [6.116289, 2.960836, 10.886162], [7.470081, 5.274453, 10.255646], [6.116289, 7.517982, 9.588137], [7.475424, 1.608327, 8.962286], [6.116289, 3.880089, 8.361929], [7.476836, 6.142481, 7.689969], [6.116289, 0.210614, 7.027678], [7.474958, 2.547849, 6.447176], [6.116289, 4.726829, 5.841631]]}, "relaxed_by_dft_angstrom": {"symbols": ["Ir", "Ir", "Ir", "Ir", "Ir", "Ir", "Ir", "Ir", "Ir", "Ir", "Ir", "Ir", "Ir", "Ir", "Ir", "Ir", "Ir", "Ir", "Ir", "Ir", "Ir", "Ir", "Ir", "Ir", "Ir", "Ir", "Ir", "Ir", "Ir", "Ir", "Ir", "Ir", "Ir", "Ir", "Ir", "Ir", "Ir", "Ir", "Ir", "Ir", "Ir", "Ir", "Ir", "Ir", "Ir", "Ir", "Ir", "Ir", "Ir", "Ir", "Ir", "Ir", "Ir", "Ir", "Ir", "Ir", "Ir", "Ir", "Ir", "Ir", "Ir", "Ir", "Ir", "Ir", "Ir", "Ir", "Ir", "Ir", "Ir", "Ir", "Ir", "Ir", "Ir", "Ir", "Ir", "Ir", "Ir", "Ir", "Ir", "Ir", "Ir", "Ge", "Ir", "Ir", "Ir", "Ir", "Ir", "Ir", "Ir", "Ir", "Ir", "Ir", "Ir", "Ir", "Ir", "Ir"], "cell": [[8.154992, 0.0, 0.0], [0.0, 8.154992, 0.0], [0.0, 0.0, 21.099792]], "positions": [[0.681098, 7.525, 16.403314], [2.038793, 1.552159, 16.987647], [0.680653, 3.881908, 17.569353], [2.038793, 6.104837, 18.239789], [0.678729, 0.223347, 18.910996], [2.038793, 2.494929, 19.513615], [0.680074, 4.749868, 20.151364], [2.038793, 6.996691, 20.799165], [0.680276, 1.146558, 0.335405], [2.038793, 3.391814, 0.987277], [0.679951, 5.643664, 1.618029], [2.038793, 7.921381, 2.22408], [0.678965, 2.03591, 2.895804], [2.038793, 4.254538, 3.580409], [0.679268, 6.604548, 4.120959], [2.038793, 0.626281, 4.748374], [2.038793, 3.49705, 15.2952], [0.715933, 5.684086, 14.645939], [2.038793, 8.029282, 14.147325], [0.674499, 2.089395, 13.435657], [2.038793, 4.316889, 12.76743], [0.674432, 6.629635, 12.166198], [2.038793, 0.714777, 11.538741], [0.678859, 2.965764, 10.875621], [2.038793, 5.269488, 10.254367], [0.677287, 7.514629, 9.598285], [2.038793, 1.617197, 8.980435], [0.678438, 3.88799, 8.357179], [2.038793, 6.150405, 7.693122], [0.685379, 0.218487, 7.013425], [2.038793, 2.548803, 6.452769], [0.67964, 4.731872, 5.840749], [3.396488, 7.525, 16.403314], [4.754317, 1.553317, 16.989558], [3.396933, 3.881908, 17.569353], [4.759525, 6.103793, 18.23395], [3.398858, 0.223347, 18.910996], [4.754064, 2.494654, 19.518433], [3.397512, 4.749868, 20.151364], [4.759771, 6.99928, 20.799432], [3.397311, 1.146558, 0.335405], [4.758099, 3.393471, 0.986085], [3.397635, 5.643664, 1.618029], [4.757431, 7.923552, 2.224414], [3.398621, 2.03591, 2.895804], [4.758194, 4.252558, 3.580467], [3.398318, 6.604548, 4.120959], [4.757799, 0.624839, 4.753492], [4.76152, 3.490939, 15.302426], [3.361653, 5.684086, 14.645939], [4.731475, 8.052537, 14.150537], [3.403087, 2.089395, 13.435657], [4.760378, 4.355205, 12.763208], [3.403154, 6.629635, 12.166198], [4.759165, 0.721605, 11.536899], [3.398727, 2.965764, 10.875621], [4.765423, 5.275824, 10.256594], [3.400299, 7.514629, 9.598285], [4.757857, 1.612118, 8.962119], [3.399149, 3.88799, 8.357179], [4.754861, 6.15038, 7.684287], [3.392207, 0.218487, 7.013425], [4.758488, 2.552176, 6.449191], [3.397946, 4.731872, 5.840749], [6.116289, 7.486307, 16.354019], [7.478261, 1.553317, 16.989558], [6.116289, 3.857316, 17.593185], [7.473053, 6.103793, 18.23395], [6.116289, 0.217931, 18.88733], [7.478514, 2.494654, 19.518433], [6.116289, 4.749236, 20.147451], [7.472807, 6.99928, 20.799432], [6.116289, 1.141419, 0.323551], [7.474479, 3.393471, 0.986085], [6.116289, 5.643248, 1.616702], [7.475147, 7.923552, 2.224414], [6.116289, 2.032354, 2.892213], [7.474384, 4.252558, 3.580467], [6.116289, 6.602903, 4.121315], [7.474779, 0.624839, 4.753492], [7.471058, 3.490939, 15.302426], [6.116289, 5.587768, 14.766557], [7.501103, 8.052537, 14.150537], [6.116289, 2.09325, 13.452183], [7.472201, 4.355205, 12.763208], [6.116289, 6.641342, 12.219956], [7.473413, 0.721605, 11.536899], [6.116289, 2.964809, 10.887212], [7.467156, 5.275824, 10.256594], [6.116289, 7.526139, 9.588704], [7.474721, 1.612118, 8.962119], [6.116289, 3.887737, 8.365184], [7.477717, 6.15038, 7.684287], [6.116289, 0.216182, 7.030666], [7.474091, 2.552176, 6.449191], [6.116289, 4.730254, 5.843455]]}}, {"cell": "Σ9(221) tilt boundary with one Ge", "site": "in place of one Ir, 0.0 Å from site 1, with like sites only 2.72 Å apart, 10 neighbours at 2.49–2.76 Å and the next at 3.71", "energy_from_the_grain_eV": -0.375, "k_mesh": [4, 4, 2], "energy_eV": -1139420.1463650304, "stress_GPa": [[1.4954, -0.0, -0.0], [-0.0, 0.3256, 0.28], [-0.0, 0.28, -0.2388]], "total_site_moment_bohr_magnetons": 0.0, "start_made_by": "relaxation in the learned potential PET-OMat", "start_angstrom": {"symbols": ["Ir", "Ir", "Ir", "Ir", "Ir", "Ir", "Ir", "Ir", "Ir", "Ir", "Ir", "Ir", "Ir", "Ir", "Ir", "Ir", "Ir", "Ir", "Ir", "Ir", "Ir", "Ir", "Ir", "Ir", "Ir", "Ir", "Ir", "Ir", "Ir", "Ir", "Ir", "Ir", "Ir", "Ir", "Ir", "Ir", "Ir", "Ir", "Ir", "Ir", "Ir", "Ir", "Ir", "Ir", "Ir", "Ir", "Ir", "Ir", "Ir", "Ir", "Ir", "Ir", "Ir", "Ir", "Ir", "Ir", "Ir", "Ir", "Ir", "Ir", "Ir", "Ir", "Ir", "Ir", "Ge", "Ir", "Ir", "Ir", "Ir", "Ir", "Ir", "Ir", "Ir", "Ir", "Ir", "Ir", "Ir", "Ir", "Ir", "Ir", "Ir", "Ir", "Ir", "Ir", "Ir", "Ir", "Ir", "Ir", "Ir", "Ir", "Ir", "Ir", "Ir", "Ir", "Ir", "Ir"], "cell": [[8.154992, 0.0, 0.0], [0.0, 8.154992, 0.0], [0.0, 0.0, 21.099792]], "positions": [[0.721581, 7.518945, 16.406874], [2.038793, 1.563915, 16.989993], [0.676276, 3.888872, 17.562088], [2.038793, 6.084338, 18.234467], [0.676365, 0.230278, 18.899646], [2.038793, 2.502591, 19.511256], [0.676071, 4.753494, 20.157832], [2.038793, 7.005256, 20.800115], [0.679985, 1.151849, 0.332454], [2.038793, 3.407847, 0.969075], [0.678594, 5.651525, 1.620299], [2.038793, 7.9274, 2.224591], [0.683429, 2.041823, 2.892877], [2.038793, 4.256942, 3.579991], [0.679346, 6.607575, 4.125326], [2.038793, 0.633164, 4.747353], [2.038793, 3.494951, 15.298621], [0.674475, 5.668088, 14.665456], [2.038793, 8.022105, 14.132832], [0.682482, 2.08116, 13.44261], [2.038793, 4.34967, 12.775294], [0.678626, 6.626525, 12.171482], [2.038793, 0.715377, 11.532546], [0.678415, 2.966137, 10.890338], [2.038793, 5.2683, 10.256239], [0.679076, 7.509121, 9.598102], [2.038793, 1.606714, 8.971207], [0.680374, 3.877624, 8.362473], [2.038793, 6.141476, 7.692597], [0.67947, 0.208123, 7.01384], [2.038793, 2.544685, 6.456588], [0.679301, 4.723757, 5.841476], [3.356005, 7.518945, 16.406874], [4.757933, 1.528848, 16.967308], [3.40131, 3.888872, 17.562088], [4.750859, 6.12116, 18.254485], [3.401221, 0.230278, 18.899646], [4.756513, 2.500178, 19.50443], [3.401515, 4.753494, 20.157832], [4.754895, 7.002565, 20.800662], [3.397601, 1.151849, 0.332454], [4.756765, 3.400281, 0.990664], [3.398992, 5.651525, 1.620299], [4.755625, 7.927238, 2.225869], [3.394157, 2.041823, 2.892877], [4.7571, 4.258052, 3.577973], [3.39824, 6.607575, 4.125326], [4.758083, 0.632665, 4.749403], [4.758045, 3.489152, 15.295691], [3.403111, 5.668088, 14.665456], [4.750567, 8.039589, 14.167346], [3.395104, 2.08116, 13.44261], [4.75652, 4.343433, 12.766474], [3.39896, 6.626525, 12.171482], [4.758354, 0.717038, 11.533311], [3.39917, 2.966137, 10.890338], [4.760151, 5.268189, 10.253165], [3.39851, 7.509121, 9.598102], [4.756545, 1.604224, 8.972797], [3.397212, 3.877624, 8.362473], [4.757779, 6.141544, 7.692125], [3.398116, 0.208123, 7.01384], [4.756868, 2.543068, 6.456286], [3.398285, 4.723757, 5.841476], [6.116289, 7.475297, 16.407527], [7.474645, 1.528848, 16.967308], [6.116289, 3.874339, 17.562472], [7.481719, 6.12116, 18.254485], [6.116289, 0.248692, 18.933453], [7.476065, 2.500178, 19.50443], [6.116289, 4.751271, 20.140357], [7.477683, 7.002565, 20.800662], [6.116289, 1.154452, 0.336499], [7.475813, 3.400281, 0.990664], [6.116289, 5.65198, 1.614053], [7.476953, 7.927238, 2.225869], [6.116289, 2.034058, 2.87704], [7.475478, 4.258052, 3.577973], [6.116289, 6.60748, 4.125305], [7.474495, 0.632665, 4.749403], [7.474533, 3.489152, 15.295691], [6.116289, 5.679066, 14.671596], [7.48201, 8.039589, 14.167346], [6.116289, 2.080983, 13.439768], [7.476058, 4.343433, 12.766474], [6.116289, 6.636997, 12.196929], [7.474224, 0.717038, 11.533311], [6.116289, 2.964102, 10.883187], [7.472427, 5.268189, 10.253165], [6.116289, 7.507792, 9.601849], [7.476033, 1.604224, 8.972797], [6.116289, 3.8768, 8.359044], [7.474799, 6.141544, 7.692125], [6.116289, 0.208421, 7.014708], [7.47571, 2.543068, 6.456286], [6.116289, 4.72185, 5.839309]]}, "relaxed_by_dft_angstrom": {"symbols": ["Ir", "Ir", "Ir", "Ir", "Ir", "Ir", "Ir", "Ir", "Ir", "Ir", "Ir", "Ir", "Ir", "Ir", "Ir", "Ir", "Ir", "Ir", "Ir", "Ir", "Ir", "Ir", "Ir", "Ir", "Ir", "Ir", "Ir", "Ir", "Ir", "Ir", "Ir", "Ir", "Ir", "Ir", "Ir", "Ir", "Ir", "Ir", "Ir", "Ir", "Ir", "Ir", "Ir", "Ir", "Ir", "Ir", "Ir", "Ir", "Ir", "Ir", "Ir", "Ir", "Ir", "Ir", "Ir", "Ir", "Ir", "Ir", "Ir", "Ir", "Ir", "Ir", "Ir", "Ir", "Ge", "Ir", "Ir", "Ir", "Ir", "Ir", "Ir", "Ir", "Ir", "Ir", "Ir", "Ir", "Ir", "Ir", "Ir", "Ir", "Ir", "Ir", "Ir", "Ir", "Ir", "Ir", "Ir", "Ir", "Ir", "Ir", "Ir", "Ir", "Ir", "Ir", "Ir", "Ir"], "cell": [[8.154992, 0.0, 0.0], [0.0, 8.154992, 0.0], [0.0, 0.0, 21.099792]], "positions": [[0.718512, 7.531248, 16.404517], [2.038793, 1.573083, 16.99812], [0.68465, 3.891316, 17.561908], [2.038793, 6.09858, 18.241961], [0.676922, 0.224681, 18.902872], [2.038793, 2.501261, 19.515021], [0.677163, 4.756889, 20.1542], [2.038793, 7.007287, 20.802343], [0.678771, 1.153127, 0.335506], [2.038793, 3.407061, 0.966576], [0.678456, 5.649606, 1.621726], [2.038793, 7.926308, 2.224788], [0.684169, 2.04099, 2.892135], [2.038793, 4.253728, 3.584719], [0.678499, 6.606422, 4.123304], [2.038793, 0.631728, 4.745979], [2.038793, 3.492973, 15.29986], [0.675311, 5.667307, 14.665304], [2.038793, 8.021633, 14.140272], [0.67953, 2.077753, 13.44794], [2.038793, 4.344812, 12.780088], [0.678076, 6.614994, 12.1635], [2.038793, 0.713626, 11.538973], [0.678456, 2.960627, 10.889968], [2.038793, 5.261786, 10.255861], [0.679149, 7.507854, 9.601198], [2.038793, 1.604176, 8.97152], [0.682374, 3.877457, 8.361771], [2.038793, 6.144999, 7.692851], [0.679554, 0.210255, 7.01448], [2.038793, 2.544525, 6.455591], [0.679802, 4.726895, 5.843396], [3.359074, 7.531248, 16.404517], [4.746457, 1.542499, 16.985454], [3.392936, 3.891316, 17.561908], [4.757415, 6.123609, 18.230421], [3.400664, 0.224681, 18.902872], [4.756703, 2.510062, 19.510483], [3.400423, 4.756889, 20.1542], [4.757856, 7.00093, 20.796338], [3.398815, 1.153127, 0.335506], [4.75776, 3.401168, 0.989463], [3.39913, 5.649606, 1.621726], [4.756404, 7.926517, 2.222888], [3.393417, 2.04099, 2.892135], [4.757683, 4.255682, 3.580502], [3.399087, 6.606422, 4.123304], [4.759904, 0.628563, 4.749332], [4.757656, 3.490862, 15.29629], [3.402275, 5.667307, 14.665304], [4.748868, 8.020397, 14.146832], [3.398056, 2.077753, 13.44794], [4.757998, 4.337898, 12.767065], [3.39951, 6.614994, 12.1635], [4.757786, 0.712027, 11.541576], [3.39913, 2.960627, 10.889968], [4.760472, 5.264024, 10.253615], [3.398437, 7.507854, 9.601198], [4.75784, 1.601034, 8.97121], [3.395212, 3.877457, 8.361771], [4.757711, 6.143709, 7.69136], [3.398032, 0.210255, 7.01448], [4.756711, 2.544145, 6.453754], [3.397784, 4.726895, 5.843396], [6.116289, 7.524095, 16.383579], [7.486121, 1.542499, 16.985454], [6.116289, 3.874699, 17.564775], [7.475162, 6.123609, 18.230421], [6.116289, 0.249877, 18.920191], [7.475875, 2.510062, 19.510483], [6.116289, 4.758187, 20.137415], [7.474722, 7.00093, 20.796338], [6.116289, 1.155476, 0.333157], [7.474818, 3.401168, 0.989463], [6.116289, 5.650214, 1.609459], [7.476174, 7.926517, 2.222888], [6.116289, 2.034803, 2.882494], [7.474894, 4.255682, 3.580502], [6.116289, 6.602952, 4.118975], [7.472674, 0.628563, 4.749332], [7.474922, 3.490862, 15.29629], [6.116289, 5.682967, 14.700488], [7.48371, 8.020397, 14.146832], [6.116289, 2.076105, 13.45069], [7.47458, 4.337898, 12.767065], [6.116289, 6.625674, 12.193398], [7.474792, 0.712027, 11.541576], [6.116289, 2.960272, 10.884598], [7.472106, 5.264024, 10.253615], [6.116289, 7.508111, 9.604314], [7.474738, 1.601034, 8.97121], [6.116289, 3.874711, 8.36079], [7.474867, 6.143709, 7.69136], [6.116289, 0.210245, 7.015832], [7.475867, 2.544145, 6.453754], [6.116289, 4.725506, 5.842886]]}}, {"cell": "Σ9(221) tilt boundary with one Ge", "site": "in place of one Ir, 0.2 Å from site 4, with like sites only 2.72 Å apart, 11 neighbours at 2.62–2.89 Å and the next at 3.67", "energy_from_the_grain_eV": -0.27, "k_mesh": [4, 4, 2], "energy_eV": -1139420.0419679019, "stress_GPa": [[1.5991, -0.0, -0.0], [-0.0, 0.0849, 0.0277], [-0.0, 0.0277, -0.7791]], "total_site_moment_bohr_magnetons": 0.0, "start_made_by": "relaxation in the learned potential PET-OMat", "start_angstrom": {"symbols": ["Ir", "Ir", "Ir", "Ir", "Ir", "Ir", "Ir", "Ir", "Ir", "Ir", "Ir", "Ir", "Ir", "Ir", "Ir", "Ir", "Ir", "Ir", "Ir", "Ir", "Ir", "Ir", "Ir", "Ir", "Ir", "Ir", "Ir", "Ir", "Ge", "Ir", "Ir", "Ir", "Ir", "Ir", "Ir", "Ir", "Ir", "Ir", "Ir", "Ir", "Ir", "Ir", "Ir", "Ir", "Ir", "Ir", "Ir", "Ir", "Ir", "Ir", "Ir", "Ir", "Ir", "Ir", "Ir", "Ir", "Ir", "Ir", "Ir", "Ir", "Ir", "Ir", "Ir", "Ir", "Ir", "Ir", "Ir", "Ir", "Ir", "Ir", "Ir", "Ir", "Ir", "Ir", "Ir", "Ir", "Ir", "Ir", "Ir", "Ir", "Ir", "Ir", "Ir", "Ir", "Ir", "Ir", "Ir", "Ir", "Ir", "Ir", "Ir", "Ir", "Ir", "Ir", "Ir", "Ir"], "cell": [[8.154992, 0.0, 0.0], [0.0, 8.154992, 0.0], [0.0, 0.0, 21.099792]], "positions": [[0.680224, 7.554751, 16.391432], [2.038793, 1.579569, 17.008155], [0.680092, 3.922831, 17.557104], [2.038793, 6.144128, 18.2435], [0.679549, 0.256386, 18.910406], [2.038793, 2.531015, 19.517547], [0.679755, 4.78081, 20.148552], [2.038793, 7.030232, 20.799808], [0.679557, 1.175568, 0.335496], [2.038793, 3.422756, 0.985447], [0.680725, 5.676803, 1.612517], [2.038793, 7.94711, 2.226832], [0.679421, 2.059767, 2.895661], [2.038793, 4.284629, 3.566642], [0.679707, 6.621387, 4.126775], [2.038793, 0.649906, 4.74675], [2.038793, 3.469124, 15.291973], [0.678173, 5.648759, 14.690246], [2.038793, 7.983276, 14.1242], [0.680516, 2.049724, 13.453266], [2.038793, 4.31848, 12.788329], [0.681, 6.591551, 12.169947], [2.038793, 0.688078, 11.538], [0.681464, 2.936011, 10.89185], [2.038793, 5.236124, 10.251066], [0.681331, 7.472524, 9.606354], [2.038793, 1.570692, 8.976358], [0.682205, 3.851852, 8.374176], [2.038793, 6.184871, 7.502362], [0.673196, 0.214969, 7.027457], [2.038793, 2.529813, 6.476778], [0.678437, 4.684235, 5.828701], [3.397362, 7.554751, 16.391432], [4.757542, 1.577626, 17.007678], [3.397494, 3.922831, 17.557104], [4.75717, 6.143465, 18.243726], [3.398037, 0.256386, 18.910406], [4.757064, 2.531175, 19.517656], [3.397831, 4.78081, 20.148552], [4.758084, 7.028781, 20.801004], [3.398029, 1.175568, 0.335496], [4.757705, 3.422284, 0.987593], [3.396861, 5.676803, 1.612517], [4.757864, 7.946826, 2.225664], [3.398165, 2.059767, 2.895661], [4.754341, 4.290285, 3.562716], [3.397879, 6.621387, 4.126775], [4.759403, 0.646394, 4.743969], [4.760938, 3.466473, 15.295497], [3.399413, 5.648759, 14.690246], [4.756259, 7.986047, 14.130629], [3.39707, 2.049724, 13.453266], [4.755905, 4.322188, 12.781443], [3.396586, 6.591551, 12.169947], [4.754154, 0.686582, 11.543193], [3.396122, 2.936011, 10.89185], [4.751654, 5.239342, 10.251097], [3.396255, 7.472524, 9.606354], [4.758758, 1.578517, 8.978029], [3.395381, 3.851852, 8.374176], [4.786402, 6.108819, 7.709072], [3.40439, 0.214969, 7.027457], [4.763719, 2.52428, 6.469924], [3.399149, 4.684235, 5.828701], [6.116289, 7.553817, 16.390566], [7.475036, 1.577626, 17.007678], [6.116289, 3.923455, 17.558275], [7.475409, 6.143465, 18.243726], [6.116289, 0.25568, 18.910679], [7.475514, 2.531175, 19.517656], [6.116289, 4.780875, 20.149425], [7.474494, 7.028781, 20.801004], [6.116289, 1.175262, 0.334631], [7.474873, 3.422284, 0.987593], [6.116289, 5.673387, 1.620754], [7.474714, 7.946826, 2.225664], [6.116289, 2.061395, 2.892893], [7.478237, 4.290285, 3.562716], [6.116289, 6.617004, 4.142112], [7.473175, 0.646394, 4.743969], [7.47164, 3.466473, 15.295497], [6.116289, 5.648018, 14.684825], [7.47632, 7.986047, 14.130629], [6.116289, 2.044256, 13.425805], [7.476673, 4.322188, 12.781443], [6.116289, 6.594052, 12.170764], [7.478424, 0.686582, 11.543193], [6.116289, 2.941291, 10.891446], [7.480924, 5.239342, 10.251097], [6.116289, 7.504321, 9.597128], [7.47382, 1.578517, 8.978029], [6.116289, 3.849983, 8.369224], [7.446176, 6.108819, 7.709072], [6.116289, 0.170119, 7.001532], [7.46886, 2.52428, 6.469924], [6.116289, 4.685794, 5.836707]]}, "relaxed_by_dft_angstrom": {"symbols": ["Ir", "Ir", "Ir", "Ir", "Ir", "Ir", "Ir", "Ir", "Ir", "Ir", "Ir", "Ir", "Ir", "Ir", "Ir", "Ir", "Ir", "Ir", "Ir", "Ir", "Ir", "Ir", "Ir", "Ir", "Ir", "Ir", "Ir", "Ir", "Ge", "Ir", "Ir", "Ir", "Ir", "Ir", "Ir", "Ir", "Ir", "Ir", "Ir", "Ir", "Ir", "Ir", "Ir", "Ir", "Ir", "Ir", "Ir", "Ir", "Ir", "Ir", "Ir", "Ir", "Ir", "Ir", "Ir", "Ir", "Ir", "Ir", "Ir", "Ir", "Ir", "Ir", "Ir", "Ir", "Ir", "Ir", "Ir", "Ir", "Ir", "Ir", "Ir", "Ir", "Ir", "Ir", "Ir", "Ir", "Ir", "Ir", "Ir", "Ir", "Ir", "Ir", "Ir", "Ir", "Ir", "Ir", "Ir", "Ir", "Ir", "Ir", "Ir", "Ir", "Ir", "Ir", "Ir", "Ir"], "cell": [[8.154992, 0.0, 0.0], [0.0, 8.154992, 0.0], [0.0, 0.0, 21.099792]], "positions": [[0.679885, 7.557426, 16.39131], [2.038793, 1.581646, 17.012529], [0.678418, 3.924848, 17.553731], [2.038793, 6.140874, 18.241333], [0.680428, 0.254288, 18.911024], [2.038793, 2.531273, 19.519602], [0.679191, 4.778983, 20.149943], [2.038793, 7.027331, 20.8001], [0.680273, 1.173279, 0.334447], [2.038793, 3.418801, 0.986545], [0.681045, 5.672426, 1.610348], [2.038793, 7.948852, 2.227382], [0.678204, 2.054754, 2.89982], [2.038793, 4.278283, 3.574307], [0.678896, 6.617509, 4.119949], [2.038793, 0.643941, 4.744704], [2.038793, 3.465176, 15.291721], [0.677848, 5.645654, 14.69146], [2.038793, 7.97483, 14.120389], [0.680554, 2.049334, 13.455696], [2.038793, 4.31581, 12.795317], [0.684026, 6.593275, 12.167192], [2.038793, 0.690598, 11.540654], [0.68412, 2.939562, 10.888863], [2.038793, 5.239861, 10.242653], [0.68267, 7.472632, 9.599493], [2.038793, 1.56797, 8.975345], [0.681416, 3.853063, 8.36809], [2.038793, 6.1816, 7.505864], [0.681454, 0.215478, 7.030008], [2.038793, 2.535438, 6.468037], [0.683449, 4.695919, 5.832597], [3.397701, 7.557426, 16.39131], [4.757164, 1.577529, 17.010142], [3.399168, 3.924848, 17.553731], [4.755178, 6.140923, 18.24235], [3.397158, 0.254288, 18.911024], [4.757343, 2.531163, 19.518969], [3.398395, 4.778983, 20.149943], [4.758313, 7.026431, 20.800688], [3.397313, 1.173279, 0.334447], [4.756546, 3.418623, 0.991674], [3.396541, 5.672426, 1.610348], [4.760156, 7.946801, 2.224339], [3.399382, 2.054754, 2.89982], [4.748759, 4.287064, 3.567418], [3.39869, 6.617509, 4.119949], [4.758709, 0.634645, 4.748852], [4.763967, 3.46374, 15.294944], [3.399738, 5.645654, 14.69146], [4.754611, 7.984675, 14.131292], [3.397032, 2.049334, 13.455696], [4.755111, 4.323435, 12.780278], [3.39356, 6.593275, 12.167192], [4.75502, 0.689346, 11.544814], [3.393466, 2.939562, 10.888863], [4.752031, 5.242134, 10.24844], [3.394916, 7.472632, 9.599493], [4.758273, 1.58561, 8.983487], [3.39617, 3.853063, 8.36809], [4.791213, 6.116867, 7.706006], [3.396133, 0.215478, 7.030008], [4.765329, 2.524428, 6.47207], [3.394137, 4.695919, 5.832597], [6.116289, 7.552198, 16.393037], [7.475414, 1.577529, 17.010142], [6.116289, 3.923624, 17.558029], [7.4774, 6.140923, 18.24235], [6.116289, 0.25328, 18.912331], [7.475235, 2.531163, 19.518969], [6.116289, 4.779512, 20.149858], [7.474265, 7.026431, 20.800688], [6.116289, 1.176695, 0.333509], [7.476033, 3.418623, 0.991674], [6.116289, 5.667134, 1.619628], [7.472422, 7.946801, 2.224339], [6.116289, 2.059719, 2.900806], [7.483819, 4.287064, 3.567418], [6.116289, 6.614086, 4.131633], [7.473869, 0.634645, 4.748852], [7.468611, 3.46374, 15.294944], [6.116289, 5.648528, 14.681793], [7.477968, 7.984675, 14.131292], [6.116289, 2.042981, 13.42774], [7.477467, 4.323435, 12.780278], [6.116289, 6.595101, 12.169483], [7.477558, 0.689346, 11.544814], [6.116289, 2.949668, 10.891978], [7.480547, 5.242134, 10.24844], [6.116289, 7.514746, 9.594379], [7.474305, 1.58561, 8.983487], [6.116289, 3.860005, 8.361315], [7.441365, 6.116867, 7.706006], [6.116289, 0.183144, 7.009446], [7.467249, 2.524428, 6.47207], [6.116289, 4.69614, 5.837257]]}}, {"cell": "clean Σ5(100) twist boundary", "k_mesh": [4, 4, 2], "energy_eV": -1194859.4701847893, "stress_GPa": [[1.1588, 0.0, -0.0], [0.0, 1.1588, -0.0], [-0.0, -0.0, -0.0754]], "total_site_moment_bohr_magnetons": 0.0, "start_made_by": "relaxation in the learned potential PET-OMat", "start_angstrom": {"symbols": ["Ir", "Ir", "Ir", "Ir", "Ir", "Ir", "Ir", "Ir", "Ir", "Ir", "Ir", "Ir", "Ir", "Ir", "Ir", "Ir", "Ir", "Ir", "Ir", "Ir", "Ir", "Ir", "Ir", "Ir", "Ir", "Ir", "Ir", "Ir", "Ir", "Ir", "Ir", "Ir", "Ir", "Ir", "Ir", "Ir", "Ir", "Ir", "Ir", "Ir", "Ir", "Ir", "Ir", "Ir", "Ir", "Ir", "Ir", "Ir", "Ir", "Ir", "Ir", "Ir", "Ir", "Ir", "Ir", "Ir", "Ir", "Ir", "Ir", "Ir", "Ir", "Ir", "Ir", "Ir", "Ir", "Ir", "Ir", "Ir", "Ir", "Ir", "Ir", "Ir", "Ir", "Ir", "Ir", "Ir", "Ir", "Ir", "Ir", "Ir", "Ir", "Ir", "Ir", "Ir", "Ir", "Ir", "Ir", "Ir", "Ir", "Ir", "Ir", "Ir", "Ir", "Ir", "Ir", "Ir", "Ir", "Ir", "Ir", "Ir"], "cell": [[8.154992, -2.718331, 0.0], [2.718331, 8.154992, 0.0], [0.0, 0.0, 19.742347]], "positions": [[7.869283, 2.595822, 15.988412], [2.447901, 2.577723, 15.988412], [2.449311, 5.312743, 15.67118], [10.605713, 5.329432, 15.988412], [7.902661, -0.125328, 15.988412], [9.24627, 3.935602, 17.812352], [3.807344, 3.971553, 17.812352], [6.508831, 1.234114, 17.812352], [1.090146, 1.235247, 17.849702], [9.263113, 1.236379, 17.812352], [10.581943, 5.308382, 0.010557], [7.881611, -0.101558, 0.010557], [7.890333, 2.572052, 0.010557], [2.471671, 2.598773, 0.010557], [2.449311, 5.312743, 0.010557], [1.090146, 1.235247, 1.913758], [9.263113, 1.236379, 1.951109], [9.24627, 3.935602, 1.951109], [3.807344, 3.971553, 1.951109], [6.508831, 1.234114, 1.951109], [2.447901, 2.577723, 3.775049], [2.449311, 5.312743, 4.09228], [5.169051, 2.611102, 3.775049], [7.902661, -0.125328, 3.775049], [7.869283, 2.595822, 3.775049], [8.715669, 2.313693, 13.646222], [2.73003, 3.424109, 13.646222], [10.323584, 4.483046, 13.646222], [7.056275, 0.1568, 13.646222], [1.090146, 1.235247, 13.963454], [2.449311, 5.312743, 11.784931], [4.635667, 3.695446, 11.822282], [6.784939, 2.062438, 11.822282], [8.987006, 0.408056, 11.822282], [8.417947, 4.211709, 11.822282], [7.087378, 0.163186, 9.88173], [1.090146, 1.235247, 9.88173], [8.684567, 2.307308, 9.88173], [2.736415, 3.393007, 9.88173], [10.317198, 4.514148, 9.88173], [8.987006, 0.408056, 7.941179], [2.981285, 1.493379, 7.941179], [2.449311, 5.312743, 7.978529], [4.635667, 3.695446, 7.941179], [6.784939, 2.062438, 7.941179], [2.73003, 3.424109, 6.117239], [10.323584, 4.483046, 6.117239], [7.056275, 0.1568, 6.117239], [1.090146, 1.235247, 5.800007], [8.715669, 2.313693, 6.117239], [2.432621, -0.122508, 15.988412], [7.884562, 5.296053, 15.988412], [5.167641, -0.123918, 15.67118], [5.169051, 2.611102, 15.988412], [5.184331, 5.311333, 15.988412], [3.809609, 1.217271, 17.812352], [6.525674, -1.465108, 17.812352], [3.7905, 6.670776, 17.812352], [6.526807, 3.953578, 17.849702], [6.544783, 6.673041, 17.812352], [5.145281, 2.590051, 0.010557], [5.163281, 5.335103, 0.010557], [2.453672, -0.146278, 0.010557], [7.908332, 5.317104, 0.010557], [5.167641, -0.123918, 0.010557], [6.526807, 3.953578, 1.913758], [6.544783, 6.673041, 1.951109], [3.809609, 1.217271, 1.951109], [6.525674, -1.465108, 1.951109], [3.7905, 6.670776, 1.951109], [7.884562, 5.296053, 3.775049], [5.167641, -0.123918, 4.09228], [10.605713, 5.329432, 3.775049], [5.184331, 5.311333, 3.775049], [2.432621, -0.122508, 3.775049], [3.279008, -0.404637, 13.646222], [8.166691, 6.14244, 13.646222], [4.886923, 1.764716, 13.646222], [4.337945, 5.593462, 13.646222], [6.526807, 3.953578, 13.963454], [5.167641, -0.123918, 11.784931], [7.353997, -1.741215, 11.822282], [4.066608, 7.499099, 11.822282], [6.268675, 5.844717, 11.822282], [2.981285, 1.493379, 11.822282], [4.369047, 5.599847, 9.88173], [6.526807, 3.953578, 9.88173], [3.247905, -0.411023, 9.88173], [8.173077, 6.111337, 9.88173], [4.880537, 1.795818, 9.88173], [6.268675, 5.844717, 7.941179], [8.417947, 4.211709, 7.941179], [5.167641, -0.123918, 7.978529], [7.353997, -1.741215, 7.941179], [4.066608, 7.499099, 7.941179], [8.166691, 6.14244, 6.117239], [4.886923, 1.764716, 6.117239], [4.337945, 5.593462, 6.117239], [6.526807, 3.953578, 5.800007], [3.279008, -0.404637, 6.117239]]}, "relaxed_by_dft_angstrom": {"symbols": ["Ir", "Ir", "Ir", "Ir", "Ir", "Ir", "Ir", "Ir", "Ir", "Ir", "Ir", "Ir", "Ir", "Ir", "Ir", "Ir", "Ir", "Ir", "Ir", "Ir", "Ir", "Ir", "Ir", "Ir", "Ir", "Ir", "Ir", "Ir", "Ir", "Ir", "Ir", "Ir", "Ir", "Ir", "Ir", "Ir", "Ir", "Ir", "Ir", "Ir", "Ir", "Ir", "Ir", "Ir", "Ir", "Ir", "Ir", "Ir", "Ir", "Ir", "Ir", "Ir", "Ir", "Ir", "Ir", "Ir", "Ir", "Ir", "Ir", "Ir", "Ir", "Ir", "Ir", "Ir", "Ir", "Ir", "Ir", "Ir", "Ir", "Ir", "Ir", "Ir", "Ir", "Ir", "Ir", "Ir", "Ir", "Ir", "Ir", "Ir", "Ir", "Ir", "Ir", "Ir", "Ir", "Ir", "Ir", "Ir", "Ir", "Ir", "Ir", "Ir", "Ir", "Ir", "Ir", "Ir", "Ir", "Ir", "Ir", "Ir"], "cell": [[8.154992, -2.718331, 0.0], [2.718331, 8.154992, 0.0], [0.0, 0.0, 19.742347]], "positions": [[7.865153, 2.603709, 15.983726], [2.440014, 2.573593, 15.983726], [2.449311, 5.312743, 15.682297], [10.6136, 5.333562, 15.983726], [7.906791, -0.133215, 15.983726], [9.245065, 3.939714, 17.816156], [3.808549, 3.967441, 17.816156], [6.512943, 1.235319, 17.816156], [1.090145, 1.235247, 17.852716], [9.259001, 1.235174, 17.816156], [10.582597, 5.306765, 0.010557], [7.879994, -0.102212, 0.010557], [7.89195, 2.572706, 0.010557], [2.471017, 2.60039, 0.010557], [2.449311, 5.312743, 0.010557], [1.090145, 1.235247, 1.910745], [9.259001, 1.235174, 1.947305], [9.245065, 3.939714, 1.947305], [3.808549, 3.967441, 1.947305], [6.512943, 1.235319, 1.947305], [2.440014, 2.573593, 3.779735], [2.449311, 5.312743, 4.081163], [5.176938, 2.615231, 3.779735], [7.906791, -0.133215, 3.779735], [7.865153, 2.603709, 3.779735], [8.723705, 2.317525, 13.650908], [2.726198, 3.432145, 13.650908], [10.327416, 4.47501, 13.650908], [7.04824, 0.152968, 13.650908], [1.090145, 1.235247, 13.952337], [2.449311, 5.312743, 11.781919], [4.632236, 3.692879, 11.818478], [6.787506, 2.059006, 11.818478], [8.984439, 0.411487, 11.818478], [8.421378, 4.214276, 11.818478], [7.088279, 0.161693, 9.88173], [1.090145, 1.235247, 9.88173], [8.683665, 2.308801, 9.88173], [2.734922, 3.392105, 9.88173], [10.318692, 4.51505, 9.88173], [8.984439, 0.411487, 7.944983], [2.984717, 1.495946, 7.944983], [2.449311, 5.312743, 7.981542], [4.632236, 3.692879, 7.944983], [6.787506, 2.059006, 7.944983], [2.726198, 3.432145, 6.112553], [10.327416, 4.47501, 6.112553], [7.04824, 0.152968, 6.112553], [1.090145, 1.235247, 5.811124], [8.723705, 2.317525, 6.112553], [2.428492, -0.114621, 15.983726], [7.876675, 5.291924, 15.983726], [5.167641, -0.123918, 15.682297], [5.176938, 2.615231, 15.983726], [5.188461, 5.303446, 15.983726], [3.808404, 1.221383, 17.816156], [6.526879, -1.46922, 17.816156], [3.794613, 6.671981, 17.816156], [6.526807, 3.953578, 17.852716], [6.540671, 6.671836, 17.816156], [5.145935, 2.588434, 0.010557], [5.161664, 5.334449, 0.010557], [2.455289, -0.145625, 0.010557], [7.907679, 5.318721, 0.010557], [5.167641, -0.123918, 0.010557], [6.526807, 3.953578, 1.910745], [6.540671, 6.671836, 1.947305], [3.808404, 1.221383, 1.947305], [6.526879, -1.46922, 1.947305], [3.794613, 6.671981, 1.947305], [7.876675, 5.291924, 3.779735], [5.167641, -0.123918, 4.081163], [10.6136, 5.333562, 3.779735], [5.188461, 5.303446, 3.779735], [2.428492, -0.114621, 3.779735], [3.287043, -0.400805, 13.650908], [8.162859, 6.150475, 13.650908], [4.890755, 1.75668, 13.650908], [4.329909, 5.58963, 13.650908], [6.526807, 3.953578, 13.952337], [5.167641, -0.123918, 11.781919], [7.350566, -1.743783, 11.818478], [4.069175, 7.495668, 11.818478], [6.266108, 5.848149, 11.818478], [2.984717, 1.495946, 11.818478], [4.369949, 5.598354, 9.88173], [6.526807, 3.953578, 9.88173], [3.247004, -0.40953, 9.88173], [8.171584, 6.110436, 9.88173], [4.88203, 1.796719, 9.88173], [6.266108, 5.848149, 7.944983], [8.421378, 4.214276, 7.944983], [5.167641, -0.123918, 7.981542], [7.350566, -1.743783, 7.944983], [4.069175, 7.495668, 7.944983], [8.162859, 6.150475, 6.112553], [4.890755, 1.75668, 6.112553], [4.329909, 5.58963, 6.112553], [6.526807, 3.953578, 5.811124], [3.287043, -0.400805, 6.112553]]}}, {"cell": "Σ5(100) twist boundary with one Ge", "site": "in place of one Ir, 0.1 Å from site 1, with like sites only 2.50 Å apart, 10 neighbours at 2.43–2.83 Å and the next at 3.52", "energy_from_the_grain_eV": -0.863, "k_mesh": [4, 4, 2], "energy_eV": -1187214.0750136478, "stress_GPa": [[0.9745, 0.0338, -0.1435], [0.0338, 1.1541, 0.2855], [-0.1435, 0.2855, 0.3043]], "total_site_moment_bohr_magnetons": 0.0, "start_made_by": "relaxation in the learned potential PET-OMat", "start_angstrom": {"symbols": ["Ir", "Ir", "Ir", "Ir", "Ir", "Ir", "Ir", "Ir", "Ir", "Ir", "Ir", "Ir", "Ir", "Ir", "Ir", "Ir", "Ir", "Ir", "Ir", "Ir", "Ir", "Ir", "Ir", "Ir", "Ir", "Ir", "Ir", "Ir", "Ir", "Ir", "Ir", "Ir", "Ir", "Ir", "Ir", "Ir", "Ir", "Ir", "Ir", "Ir", "Ir", "Ir", "Ir", "Ir", "Ir", "Ir", "Ir", "Ge", "Ir", "Ir", "Ir", "Ir", "Ir", "Ir", "Ir", "Ir", "Ir", "Ir", "Ir", "Ir", "Ir", "Ir", "Ir", "Ir", "Ir", "Ir", "Ir", "Ir", "Ir", "Ir", "Ir", "Ir", "Ir", "Ir", "Ir", "Ir", "Ir", "Ir", "Ir", "Ir", "Ir", "Ir", "Ir", "Ir", "Ir", "Ir", "Ir", "Ir", "Ir", "Ir", "Ir", "Ir", "Ir", "Ir", "Ir", "Ir", "Ir", "Ir", "Ir", "Ir"], "cell": [[8.154992, -2.718331, 0.0], [2.718331, 8.154992, 0.0], [0.0, 0.0, 19.742347]], "positions": [[7.866295, 2.611173, 15.989629], [2.439152, 2.580096, 15.988268], [2.450268, 5.318276, 15.683606], [10.612411, 5.339866, 15.987609], [7.907797, -0.126067, 15.987562], [9.244913, 3.947257, 17.822555], [3.809018, 3.972991, 17.822046], [6.513377, 1.242467, 17.821116], [1.088275, 1.242834, 17.857293], [9.258624, 1.241884, 17.821315], [10.581411, 5.31553, 0.017961], [7.878635, -0.094754, 0.020679], [7.891613, 2.579332, 0.01847], [2.468526, 2.608643, 0.016663], [2.445751, 5.317257, 0.019403], [1.085643, 1.2448, 1.92061], [9.256976, 1.242881, 1.960434], [9.24615, 3.951262, 1.950733], [3.805798, 3.972084, 1.95413], [6.51526, 1.240161, 1.960376], [2.43632, 2.574048, 3.795063], [2.454376, 5.319209, 4.068581], [5.180656, 2.620316, 3.77986], [7.912472, -0.119497, 3.843635], [7.85985, 2.622493, 3.78117], [8.72544, 2.317707, 13.65665], [2.72673, 3.433573, 13.651738], [10.331886, 4.477424, 13.653853], [7.049438, 0.153551, 13.654874], [1.09197, 1.236377, 13.955554], [2.446764, 5.323238, 11.779887], [4.621312, 3.688039, 11.813931], [6.789692, 2.05912, 11.822294], [8.985847, 0.412656, 11.820928], [8.424037, 4.21458, 11.827057], [7.092437, 0.159669, 9.871128], [1.088796, 1.237145, 9.882985], [8.683441, 2.306151, 9.884427], [2.74124, 3.390685, 9.884738], [10.324122, 4.507772, 9.892227], [8.99367, 0.417163, 7.956454], [2.987837, 1.491834, 7.947524], [2.454305, 5.319557, 7.994722], [4.634519, 3.684937, 7.950239], [6.79459, 2.066452, 7.95023], [2.724243, 3.438187, 6.12187], [10.332463, 4.477283, 6.118511], [7.00792, 0.170623, 6.092081], [1.119794, 1.197129, 5.851463], [8.753568, 2.325762, 6.098139], [2.428931, -0.108291, 15.988663], [7.876104, 5.299462, 15.990481], [5.167465, -0.118437, 15.685939], [5.176597, 2.621472, 15.987515], [5.189185, 5.310029, 15.987953], [3.807327, 1.229134, 17.821916], [6.525566, -1.461252, 17.821183], [3.792497, 6.677499, 17.821002], [6.52699, 3.962092, 17.859852], [6.53702, 6.681147, 17.824324], [5.146407, 2.595639, 0.016975], [5.158739, 5.344779, 0.016885], [2.448188, -0.132332, 0.020187], [7.909184, 5.329036, 0.015783], [5.167411, -0.11452, 0.017184], [6.525336, 3.9628, 1.910858], [6.534724, 6.678905, 1.944708], [3.803332, 1.233192, 1.952612], [6.526976, -1.452155, 1.965904], [3.788749, 6.67904, 1.954413], [7.87187, 5.302784, 3.774698], [5.15006, -0.126297, 4.066803], [10.60841, 5.34773, 3.791372], [5.188639, 5.308948, 3.782795], [2.426136, -0.111916, 3.776917], [3.290044, -0.400649, 13.654605], [8.165383, 6.151708, 13.655354], [4.89276, 1.758628, 13.654098], [4.331898, 5.588322, 13.652735], [6.528299, 3.954749, 13.955611], [5.170683, -0.12504, 11.784111], [7.35459, -1.743197, 11.821044], [4.082326, 7.49735, 11.816608], [6.271112, 5.835715, 11.818471], [2.987524, 1.495104, 11.824622], [4.375568, 5.598489, 9.890706], [6.532619, 3.957833, 9.888715], [3.247988, -0.408929, 9.886462], [8.183398, 6.111123, 9.880579], [4.890448, 1.79368, 9.881693], [6.268903, 5.840154, 7.955504], [8.429855, 4.216126, 7.944464], [5.166377, -0.127297, 7.996805], [7.364377, -1.734449, 7.929419], [4.076438, 7.49771, 7.949379], [8.141988, 6.138963, 6.115164], [4.876494, 1.75811, 6.107719], [4.334065, 5.582727, 6.120176], [6.523698, 3.936048, 5.821474], [3.298159, -0.411218, 6.1108]]}, "relaxed_by_dft_angstrom": {"symbols": ["Ir", "Ir", "Ir", "Ir", "Ir", "Ir", "Ir", "Ir", "Ir", "Ir", "Ir", "Ir", "Ir", "Ir", "Ir", "Ir", "Ir", "Ir", "Ir", "Ir", "Ir", "Ir", "Ir", "Ir", "Ir", "Ir", "Ir", "Ir", "Ir", "Ir", "Ir", "Ir", "Ir", "Ir", "Ir", "Ir", "Ir", "Ir", "Ir", "Ir", "Ir", "Ir", "Ir", "Ir", "Ir", "Ir", "Ir", "Ge", "Ir", "Ir", "Ir", "Ir", "Ir", "Ir", "Ir", "Ir", "Ir", "Ir", "Ir", "Ir", "Ir", "Ir", "Ir", "Ir", "Ir", "Ir", "Ir", "Ir", "Ir", "Ir", "Ir", "Ir", "Ir", "Ir", "Ir", "Ir", "Ir", "Ir", "Ir", "Ir", "Ir", "Ir", "Ir", "Ir", "Ir", "Ir", "Ir", "Ir", "Ir", "Ir", "Ir", "Ir", "Ir", "Ir", "Ir", "Ir", "Ir", "Ir", "Ir", "Ir"], "cell": [[8.154992, -2.718331, 0.0], [2.718331, 8.154992, 0.0], [0.0, 0.0, 19.742347]], "positions": [[7.865434, 2.61724, 15.989107], [2.437778, 2.586029, 15.990485], [2.450008, 5.317158, 15.684391], [10.610668, 5.343675, 15.986083], [7.904404, -0.12009, 15.987167], [9.242064, 3.952633, 17.82305], [3.805389, 3.980721, 17.820968], [6.511815, 1.24837, 17.821481], [1.086799, 1.250151, 17.856342], [9.256659, 1.247544, 17.822084], [10.579775, 5.325141, 0.018858], [7.875724, -0.089686, 0.021132], [7.889912, 2.583886, 0.017304], [2.466776, 2.613237, 0.021105], [2.443454, 5.324555, 0.020673], [1.079528, 1.257204, 1.931332], [9.256865, 1.250526, 1.960044], [9.243212, 3.9634, 1.9459], [3.803937, 3.981769, 1.951603], [6.510206, 1.249496, 1.957539], [2.44209, 2.583194, 3.79085], [2.4531, 5.321563, 4.069505], [5.179335, 2.628317, 3.782165], [7.901646, -0.094817, 3.863557], [7.858438, 2.632332, 3.771636], [8.726024, 2.313383, 13.65757], [2.734299, 3.426019, 13.650735], [10.333541, 4.469702, 13.657824], [7.053511, 0.149316, 13.651718], [1.097561, 1.234844, 13.950726], [2.450798, 5.313134, 11.781134], [4.629667, 3.682724, 11.81352], [6.793163, 2.054967, 11.818706], [8.988054, 0.406149, 11.820993], [8.42807, 4.208886, 11.826358], [7.095804, 0.153378, 9.87621], [1.091996, 1.228332, 9.882243], [8.687934, 2.298011, 9.883354], [2.746961, 3.383197, 9.883222], [10.325777, 4.495188, 9.894382], [8.997515, 0.40842, 7.953781], [2.988577, 1.483207, 7.947297], [2.45375, 5.313538, 7.992032], [4.640484, 3.680487, 7.946992], [6.796641, 2.053064, 7.933913], [2.729229, 3.430643, 6.120073], [10.339913, 4.47225, 6.116772], [6.998241, 0.139054, 6.110228], [1.115616, 1.196986, 5.853097], [8.755483, 2.31421, 6.084234], [2.42617, -0.104159, 15.987662], [7.873616, 5.306088, 15.992949], [5.165108, -0.116172, 15.685503], [5.174783, 2.625753, 15.986794], [5.183374, 5.316821, 15.990529], [3.805529, 1.234203, 17.820108], [6.523494, -1.455998, 17.821534], [3.789028, 6.685526, 17.821894], [6.525157, 3.969116, 17.860969], [6.535178, 6.687872, 17.825105], [5.141918, 2.601284, 0.015529], [5.154609, 5.353364, 0.018129], [2.445311, -0.126498, 0.019978], [7.905959, 5.336582, 0.016876], [5.165605, -0.106867, 0.017461], [6.522513, 3.969793, 1.907301], [6.536683, 6.688811, 1.948827], [3.803, 1.234716, 1.952892], [6.523171, -1.439346, 1.97115], [3.786022, 6.688562, 1.957502], [7.8651, 5.30665, 3.769777], [5.14529, -0.117993, 4.086629], [10.597811, 5.354343, 3.793575], [5.185752, 5.316656, 3.783704], [2.416452, -0.0979, 3.781201], [3.292176, -0.403709, 13.657479], [8.167981, 6.145646, 13.655121], [4.896643, 1.756838, 13.652033], [4.336592, 5.583245, 13.65076], [6.529888, 3.955675, 13.960481], [5.174874, -0.130269, 11.782749], [7.357007, -1.75053, 11.819742], [4.081311, 7.493237, 11.821481], [6.273499, 5.831446, 11.818739], [2.99399, 1.490194, 11.82096], [4.379381, 5.594264, 9.893009], [6.538275, 3.951093, 9.882975], [3.247628, -0.415313, 9.886428], [8.184263, 6.103012, 9.8801], [4.895283, 1.786574, 9.875196], [6.275105, 5.834064, 7.95281], [8.433849, 4.201477, 7.941458], [5.170072, -0.140243, 7.995428], [7.369645, -1.74235, 7.92741], [4.077768, 7.49557, 7.948454], [8.143954, 6.122531, 6.110285], [4.869959, 1.755953, 6.105081], [4.334837, 5.579718, 6.122181], [6.521876, 3.921413, 5.824458], [3.306347, -0.421974, 6.105642]]}}, {"cell": "Σ5(100) twist boundary with one Ge", "site": "in place of one Ir, 0.1 Å from site 2, 12 neighbours at 2.72–2.97 Å and the next at 3.80", "energy_from_the_grain_eV": -0.341, "k_mesh": [4, 4, 2], "energy_eV": -1187213.5505816347, "stress_GPa": [[0.9787, 0.0, 0.0], [0.0, 0.9787, -0.0], [0.0, -0.0, -0.7544]], "total_site_moment_bohr_magnetons": 0.0, "start_made_by": "relaxation in the learned potential PET-OMat", "start_angstrom": {"symbols": ["Ir", "Ir", "Ir", "Ir", "Ir", "Ir", "Ir", "Ir", "Ir", "Ir", "Ir", "Ir", "Ir", "Ir", "Ir", "Ir", "Ir", "Ir", "Ir", "Ir", "Ir", "Ir", "Ir", "Ir", "Ir", "Ir", "Ir", "Ir", "Ir", "Ir", "Ir", "Ir", "Ir", "Ir", "Ir", "Ir", "Ir", "Ir", "Ir", "Ir", "Ir", "Ir", "Ir", "Ir", "Ir", "Ir", "Ir", "Ir", "Ge", "Ir", "Ir", "Ir", "Ir", "Ir", "Ir", "Ir", "Ir", "Ir", "Ir", "Ir", "Ir", "Ir", "Ir", "Ir", "Ir", "Ir", "Ir", "Ir", "Ir", "Ir", "Ir", "Ir", "Ir", "Ir", "Ir", "Ir", "Ir", "Ir", "Ir", "Ir", "Ir", "Ir", "Ir", "Ir", "Ir", "Ir", "Ir", "Ir", "Ir", "Ir", "Ir", "Ir", "Ir", "Ir", "Ir", "Ir", "Ir", "Ir", "Ir", "Ir"], "cell": [[8.154992, -2.718331, 0.0], [2.718331, 8.154992, 0.0], [0.0, 0.0, 19.742347]], "positions": [[7.865415, 2.60707, 15.988134], [2.440587, 2.576442, 15.988149], [2.450028, 5.316212, 15.688051], [10.614461, 5.337651, 15.988149], [7.908129, -0.12989, 15.988149], [9.245392, 3.943754, 17.818691], [3.809657, 3.970339, 17.818691], [6.514231, 1.239179, 17.818691], [1.090863, 1.238716, 17.855191], [9.259376, 1.238838, 17.818687], [10.581558, 5.310706, 0.012158], [7.881184, -0.096987, 0.012158], [7.896893, 2.582147, 0.014139], [2.473491, 2.603387, 0.012158], [2.450028, 5.316212, 0.007646], [1.090863, 1.238716, 1.909175], [9.259401, 1.243995, 1.945911], [9.236294, 3.937524, 1.939555], [3.818755, 3.976569, 1.939555], [6.508002, 1.248276, 1.939555], [2.441762, 2.589707, 3.756167], [2.450028, 5.316212, 4.094227], [5.176427, 2.614949, 3.785848], [7.894863, -0.128716, 3.756167], [7.869621, 2.605949, 3.785848], [8.723752, 2.319604, 13.658475], [2.727839, 3.436168, 13.658471], [10.327209, 4.477925, 13.658471], [7.048403, 0.157361, 13.658471], [1.090863, 1.238716, 13.956421], [2.450028, 5.316212, 11.794193], [4.63294, 3.703353, 11.826421], [6.781219, 2.062461, 11.826421], [8.984534, 0.415619, 11.827768], [8.422108, 4.21074, 11.826421], [7.088402, 0.166315, 9.894554], [1.090863, 1.238716, 9.889729], [8.683684, 2.319209, 9.897025], [2.736792, 3.396168, 9.894554], [10.318256, 4.517925, 9.894554], [8.984375, 0.423692, 7.975146], [2.994171, 1.500196, 7.975146], [2.450028, 5.316212, 7.990413], [4.632004, 3.697501, 7.956982], [6.787071, 2.061525, 7.956982], [2.726416, 3.419897, 6.121716], [10.328632, 4.494196, 6.121716], [7.064675, 0.155938, 6.121716], [1.090863, 1.238716, 5.711701], [8.727984, 2.315513, 6.122559], [2.428589, -0.111008, 15.988149], [7.8775, 5.294937, 15.988134], [5.168359, -0.12045, 15.688051], [5.177547, 2.619154, 15.988134], [5.189633, 5.307023, 15.988134], [3.809317, 1.225195, 17.818687], [6.527401, -1.466094, 17.818687], [3.795672, 6.675254, 17.818687], [6.527524, 3.957046, 17.85252], [6.540817, 6.674914, 17.818691], [5.152624, 2.587677, 0.014139], [5.158155, 5.331945, 0.014139], [2.455534, -0.143912, 0.012158], [7.902424, 5.326415, 0.014139], [5.168359, -0.12045, 0.007646], [6.527524, 3.957046, 1.917101], [6.547046, 6.665817, 1.939555], [3.814474, 1.22517, 1.945911], [6.522243, -1.466069, 1.945911], [3.795647, 6.670097, 1.945911], [7.87862, 5.299143, 3.785848], [5.168359, -0.12045, 4.094227], [10.613286, 5.324386, 3.756167], [5.185427, 5.308144, 3.785848], [2.441855, -0.112183, 3.756167], [3.288315, -0.39826, 13.658471], [8.164965, 6.153273, 13.658475], [4.890083, 1.760819, 13.658475], [4.331296, 5.594489, 13.658475], [6.527524, 3.957046, 13.959685], [5.168359, -0.12045, 11.794193], [7.35062, -1.740936, 11.827768], [4.070514, 7.498474, 11.827768], [6.27383, 5.85163, 11.826421], [2.986098, 1.500037, 11.827768], [4.371364, 5.594883, 9.897025], [6.527524, 3.957046, 9.892741], [3.248315, -0.407214, 9.894554], [8.165362, 6.113208, 9.897025], [4.889686, 1.800885, 9.897025], [6.267978, 5.852567, 7.956982], [8.423044, 4.216592, 7.956982], [5.168359, -0.12045, 7.990413], [7.342548, -1.741095, 7.975146], [4.070673, 7.490401, 7.975146], [8.169057, 6.157505, 6.122559], [4.885991, 1.756587, 6.122559], [4.327064, 5.59858, 6.122559], [6.527524, 3.957046, 5.815982], [3.272043, -0.396837, 6.121716]]}, "relaxed_by_dft_angstrom": {"symbols": ["Ir", "Ir", "Ir", "Ir", "Ir", "Ir", "Ir", "Ir", "Ir", "Ir", "Ir", "Ir", "Ir", "Ir", "Ir", "Ir", "Ir", "Ir", "Ir", "Ir", "Ir", "Ir", "Ir", "Ir", "Ir", "Ir", "Ir", "Ir", "Ir", "Ir", "Ir", "Ir", "Ir", "Ir", "Ir", "Ir", "Ir", "Ir", "Ir", "Ir", "Ir", "Ir", "Ir", "Ir", "Ir", "Ir", "Ir", "Ir", "Ge", "Ir", "Ir", "Ir", "Ir", "Ir", "Ir", "Ir", "Ir", "Ir", "Ir", "Ir", "Ir", "Ir", "Ir", "Ir", "Ir", "Ir", "Ir", "Ir", "Ir", "Ir", "Ir", "Ir", "Ir", "Ir", "Ir", "Ir", "Ir", "Ir", "Ir", "Ir", "Ir", "Ir", "Ir", "Ir", "Ir", "Ir", "Ir", "Ir", "Ir", "Ir", "Ir", "Ir", "Ir", "Ir", "Ir", "Ir", "Ir", "Ir", "Ir", "Ir"], "cell": [[8.154992, -2.718331, 0.0], [2.718331, 8.154992, 0.0], [0.0, 0.0, 19.742347]], "positions": [[7.866607, 2.606526, 15.989687], [2.441375, 2.576191, 15.987843], [2.450028, 5.316212, 15.686921], [10.613674, 5.337902, 15.987843], [7.90838, -0.129103, 15.987843], [9.246014, 3.944637, 17.818732], [3.809034, 3.969456, 17.818732], [6.515115, 1.238556, 17.818732], [1.090863, 1.238716, 17.85444], [9.259867, 1.239526, 17.819004], [10.580918, 5.311268, 0.010336], [7.881746, -0.096347, 0.010336], [7.896174, 2.582677, 0.017137], [2.474131, 2.602825, 0.010336], [2.450028, 5.316212, 0.010788], [1.090863, 1.238716, 1.908677], [9.261348, 1.243924, 1.946045], [9.239167, 3.941941, 1.942238], [3.815881, 3.972151, 1.942238], [6.512419, 1.245403, 1.942238], [2.441381, 2.586736, 3.763372], [2.450028, 5.316212, 4.097509], [5.177367, 2.612607, 3.787831], [7.897834, -0.129097, 3.763372], [7.871963, 2.606889, 3.787831], [8.723142, 2.32223, 13.657881], [2.727208, 3.436875, 13.657605], [10.32784, 4.477218, 13.657605], [7.047696, 0.156731, 13.657605], [1.090863, 1.238716, 13.955129], [2.450028, 5.316212, 11.791035], [4.633516, 3.701749, 11.82561], [6.782821, 2.063038, 11.82561], [8.984441, 0.416952, 11.82661], [8.421532, 4.212343, 11.82561], [7.089066, 0.166534, 9.893567], [1.090863, 1.238716, 9.890764], [8.684999, 2.319554, 9.893026], [2.737012, 3.395504, 9.893567], [10.318037, 4.518588, 9.893567], [8.989158, 0.420228, 7.9704], [2.990706, 1.495412, 7.9704], [2.450028, 5.316212, 7.986156], [4.628316, 3.700274, 7.956863], [6.784296, 2.057838, 7.956863], [2.735314, 3.424386, 6.116815], [10.319734, 4.489707, 6.116815], [7.060185, 0.164836, 6.116815], [1.090863, 1.238716, 5.704228], [8.722505, 2.308537, 6.124327], [2.428338, -0.111796, 15.987843], [7.878044, 5.296129, 15.989687], [5.168359, -0.12045, 15.686921], [5.177004, 2.617963, 15.989687], [5.188441, 5.307567, 15.989687], [3.810004, 1.224703, 17.819004], [6.526713, -1.465603, 17.819004], [3.795181, 6.674566, 17.819004], [6.527524, 3.957046, 17.85324], [6.539933, 6.675536, 17.818732], [5.153155, 2.588396, 0.017137], [5.158874, 5.331415, 0.017137], [2.454972, -0.144552, 0.010336], [7.901893, 5.325696, 0.017137], [5.168359, -0.12045, 0.010788], [6.527524, 3.957046, 1.920463], [6.542629, 6.668689, 1.942238], [3.814402, 1.223222, 1.946045], [6.522316, -1.464122, 1.946045], [3.7937, 6.670169, 1.946045], [7.877682, 5.301485, 3.787831], [5.168359, -0.12045, 4.097509], [10.613667, 5.327356, 3.763372], [5.183085, 5.307204, 3.787831], [2.438883, -0.111803, 3.763372], [3.289022, -0.39763, 13.657605], [8.16234, 6.152665, 13.657881], [4.892708, 1.761428, 13.657881], [4.331906, 5.591862, 13.657881], [6.527524, 3.957046, 13.964107], [5.168359, -0.12045, 11.791035], [7.349287, -1.741028, 11.82661], [4.070607, 7.49714, 11.82661], [6.272227, 5.851054, 11.82561], [2.98743, 1.500129, 11.82661], [4.370049, 5.594539, 9.893026], [6.527524, 3.957046, 9.897252], [3.247651, -0.407433, 9.893567], [8.165017, 6.114521, 9.893026], [4.890032, 1.799572, 9.893026], [6.270752, 5.856255, 7.956863], [8.426733, 4.213819, 7.956863], [5.168359, -0.12045, 7.986156], [7.346012, -1.736312, 7.9704], [4.06589, 7.493865, 7.9704], [8.176033, 6.152028, 6.124327], [4.879015, 1.762065, 6.124327], [4.332543, 5.605556, 6.124327], [6.527524, 3.957046, 5.82269], [3.276533, -0.405736, 6.116815]]}}], "run_times": ["r²SCAN equation of state in the DFT code (1 atoms): 7 s on 16 vCPUs (AMD EPYC).", "vibrations with the learned potential PET-OMat (108 atoms): 88 s on 16 vCPUs (AMD EPYC).", "search for sites, and vibrations, with the learned potential PET-OMat, 4 runs (88 to 108 atoms): 110 to 254 s each on 16 vCPUs (AMD EPYC).", "r²SCAN relaxation, 12 runs (88 to 108 atoms): 32 to 352 s each on 16 vCPUs (AMD EPYC, Intel Xeon).", "search for the boundary's structure with the learned potential PET-OMat, 3 runs (88 to 100 atoms): 63 to 69 s each on 16 vCPUs (AMD EPYC)."]}